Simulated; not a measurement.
{"material": "Tl in Ir at 500 K", "family": "solutes at the grain boundaries of liners, plugs and other chip metals", "design": {"metal": "Ir", "solute": "Tl", "kelvin": 500}, "subject": "A solute's segregation to high-angle grain boundaries of a metal", "method": "The DFT code: r²SCAN with PAW at 420 eV and Gaussian smearing of 0.2 eV, extrapolated to none, with spin where the host is Co, and a starting spin on solutes that may keep one. One solute lies in a crystal of 96 to 128 atoms, or at one of three high-angle boundaries in a periodic bicrystal of 80 to 112. The learned potential PET-OMat (or PET-MAD, for Ti, and for O and F in Co, Mo and W) picks up to four sites at each, and DFT relaxes them. The boundaries' widths, the harmonic vibrations and the thermal expansion come from such a potential. White and Coghlan's isotherm combines the sites. Each energy is corrected, from DFT's stress, for the strain that the cell would release if the grain could swell or the boundary widen. The boundary's stiffness is the potential's.", "check_against_measurements": {"summary": "No usable free energy of one solute was found measured in any of these metals, so the checks are on others. On fourteen pairs in Cu, Ni, Al, Pt and Nb, the change between two solutes was 0.28 eV off, against 0.46 for predicting no change, and on ten in Fe it was 0.55 against 0.35, mostly since P and S were 1.1 and 0.7 eV too strong, with nearly every large change in the right direction. The measured values were about 0.6 of ours, so the error grows with the strength. Four pairs in hcp metals were checked, which is too few for a verdict. Ca and Y in Mg (−0.37 and −0.25 eV) were near the −0.32 and −0.27 that we derived from single boundaries' profiles (Mouhib 2024, whose own value from the peak is about −0.16, and Robson 2016). Co and Cr in Zr were too strong by 1.2 and 0.5 eV, against tracer diffusion's −0.07 and 0 (Corvalán Moya 2007), and the cause is unchecked. In an as-grown Ru film, which needn't be at equilibrium, one impurity that segregates in our calculation wasn't enriched at the boundaries (Wang and co-workers). Nothing checks the deepest site or the added volume, and the clean boundaries' energies, which the reports print, failed a check against hot metals, by threefold in W and Mo.", "properties": {"free energy of segregation to the boundaries": {"bar": "unchecked", "least_change_taken_as_resolved": "0.7 eV"}}, "failed": {"a clean boundary's energy": "an error in a change of 0.60 in the logarithm, against a bar of 0.30 and 0.50 for predicting no change"}}, "limits": "Three ordered boundaries stand for a polycrystal's. The sites fill independently, so solutes neither attract nor repel one another, beyond their own images 5 to 10 Å away. Whether the solute would dissolve or precipitate isn't tested. A site is set aside if the boundary rebuilds around it and stays so without the solute. In the small cell one grain can slide about 1 Å towards a solute. Such sites are kept, and their number is rough. A solute with no preference comes out near −0.05 eV, since the sites that are counted can make several monolayers. The boundaries in Ti, hcp Co and Au include twins or other boundaries of low energy, since some that are more general rebuild in the potential. r²SCAN in the DFT code gives hcp Co a fault of −75 mJ/m², against a measured 27 (Korner 1983), and magnetises Pd, which is held nonmagnetic here. The causes are unchecked. A solute with spin starts from one state in each cell, and no lower one is sought. In test cells of non-magnetic metals, of which only Cu's had a grain boundary, other starts lowered none by more than 0.13 eV, except Co in Au (0.7 eV). At the twist boundaries of Ti and hcp Co, the k-mesh lacks some of the cell's symmetry along its long axis, which the DFT code may warn of. The effect wasn't measured.", "values": [{"property": "volume that one dissolved atom adds", "value": 6.525, "unit": "Å³"}, {"property": "free energy of segregation to the boundaries", "value": -1.136, "unit": "eV"}, {"property": "segregation energy at the deepest site that was calculated", "value": -1.676, "unit": "eV"}], "free_energy_of_segregation_eV_by_kelvin": {"400": -1.145, "500": -1.136, "600": -1.13, "700": -1.126, "800": -1.124, "900": -1.124}, "report": "Ir is fcc here, with a = 3.844 Å and a bulk modulus of 377 GPa.\nIn the grain, Tl (in place of one Ir, 12 neighbours at 2.79 Å and the next at 3.83) changes the volume by +6.53 Å³, or +46% of one Ir atom's. The learned potential PET-OMat relaxed that cell, and r²SCAN relaxed it further.\nThe energy to move one Tl from the grain to each site, without vibrations, so that a negative one attracts it. The learned potential PET-OMat picked and first relaxed these sites, and r²SCAN in the DFT code relaxed them further wherever its forces asked for that. A site's number names a place in that clean boundary, and is the same for every solute in this metal. Its count can take in other sites that are nearly alike.\n  Σ5(210) tilt, clean 1.67 J/m² at 0 K:\n    -1.68 eV, counted as 6.1 sites/nm² (in place of one Ir, 0.0 Å from site 3, 12 neighbours at 2.87–2.97 Å and the next at 3.84)\n    -1.16 eV, counted as 6.1 sites/nm² (in place of one Ir, 0.4 Å from site 4, 11 neighbours at 2.73–3.13 Å and the next at 3.39)\n    -1.01 eV, counted as 6.1 sites/nm² (in place of one Ir, 0.4 Å from site 5, 12 neighbours at 2.72–3.36 Å and the next at 3.63)\n  Σ9(221) tilt, clean 1.33 J/m² at 0 K:\n    -0.78 eV, counted as 9.0 sites/nm² (in place of one Ir, 0.3 Å from site 2, with like sites only 2.72 Å apart, 11 neighbours at 2.59–3.11 Å and the next at 3.61)\n    -0.65 eV, counted as 9.0 sites/nm² (in place of one Ir, 0.2 Å from site 3, with like sites only 2.72 Å apart, 12 neighbours at 2.71–3.17 Å and the next at 3.57)\n    -0.61 eV, counted as 9.0 sites/nm² (in place of one Ir, 0.2 Å from site 4, with like sites only 2.72 Å apart, 11 neighbours at 2.70–2.99 Å and the next at 3.64)\n  Σ5(100) twist, clean 1.35 J/m² at 0 K:\n    -1.22 eV, counted as 5.4 sites/nm² (in place of one Ir, 0.0 Å from site 2, 12 neighbours at 2.83–2.92 Å and the next at 3.84)\n    -0.83 eV, counted as 21.7 sites/nm² (in place of one Ir, 0.1 Å from site 1, with like sites only 2.50 Å apart, 10 neighbours at 2.56–2.87 Å and the next at 3.35)\nTo the three boundaries together, at 500 K and a quarter of a monolayer, the free energy of segregation is -1.14 eV. It would be -1.15 without the vibrations and thermal expansion, which are the learned potential's, on the structures that it relaxed.", "cells": [{"cell": "clean grain", "k_mesh": [6, 6, 6], "energy_eV": -1290461.7079003535, "stress_GPa": [[-0.1337, -0.0, -0.0], [-0.0, -0.1337, 0.0], [-0.0, 0.0, -0.1337]], "total_site_moment_bohr_magnetons": 0.0, "start_made_by": "the ideal lattice", "start_angstrom": {"symbols": ["Ir", "Ir", "Ir", "Ir", "Ir", "Ir", "Ir", "Ir", "Ir", "Ir", "Ir", "Ir", "Ir", "Ir", "Ir", "Ir", "Ir", "Ir", "Ir", "Ir", "Ir", "Ir", "Ir", "Ir", "Ir", "Ir", "Ir", "Ir", "Ir", "Ir", "Ir", "Ir", "Ir", "Ir", "Ir", "Ir", "Ir", "Ir", "Ir", "Ir", "Ir", "Ir", "Ir", "Ir", "Ir", "Ir", "Ir", "Ir", "Ir", "Ir", "Ir", "Ir", "Ir", "Ir", "Ir", "Ir", "Ir", "Ir", "Ir", "Ir", "Ir", "Ir", "Ir", "Ir", "Ir", "Ir", "Ir", "Ir", "Ir", "Ir", "Ir", "Ir", "Ir", "Ir", "Ir", "Ir", "Ir", "Ir", "Ir", "Ir", "Ir", "Ir", "Ir", "Ir", "Ir", "Ir", "Ir", "Ir", "Ir", "Ir", "Ir", "Ir", "Ir", "Ir", "Ir", "Ir", "Ir", "Ir", "Ir", "Ir", "Ir", "Ir", "Ir", "Ir", "Ir", "Ir", "Ir", "Ir"], "cell": [[11.5329, 0.0, 0.0], [0.0, 11.5329, 0.0], [0.0, 0.0, 11.5329]], "positions": [[0.0, 0.0, 0.0], [0.0, 1.92215, 1.92215], [1.92215, 0.0, 1.92215], [1.92215, 1.92215, 0.0], [0.0, 0.0, 3.8443], [0.0, 1.92215, 5.76645], [1.92215, 0.0, 5.76645], [1.92215, 1.92215, 3.8443], [0.0, 0.0, 7.6886], [0.0, 1.92215, 9.61075], [1.92215, 0.0, 9.61075], [1.92215, 1.92215, 7.6886], [0.0, 3.8443, 0.0], [0.0, 5.76645, 1.92215], [1.92215, 3.8443, 1.92215], [1.92215, 5.76645, 0.0], [0.0, 3.8443, 3.8443], [0.0, 5.76645, 5.76645], [1.92215, 3.8443, 5.76645], [1.92215, 5.76645, 3.8443], [0.0, 3.8443, 7.6886], [0.0, 5.76645, 9.61075], [1.92215, 3.8443, 9.61075], [1.92215, 5.76645, 7.6886], [0.0, 7.6886, 0.0], [0.0, 9.61075, 1.92215], [1.92215, 7.6886, 1.92215], [1.92215, 9.61075, 0.0], [0.0, 7.6886, 3.8443], [0.0, 9.61075, 5.76645], [1.92215, 7.6886, 5.76645], [1.92215, 9.61075, 3.8443], [0.0, 7.6886, 7.6886], [0.0, 9.61075, 9.61075], [1.92215, 7.6886, 9.61075], [1.92215, 9.61075, 7.6886], [3.8443, 0.0, 0.0], [3.8443, 1.92215, 1.92215], [5.76645, 0.0, 1.92215], [5.76645, 1.92215, 0.0], [3.8443, 0.0, 3.8443], [3.8443, 1.92215, 5.76645], [5.76645, 0.0, 5.76645], [5.76645, 1.92215, 3.8443], [3.8443, 0.0, 7.6886], [3.8443, 1.92215, 9.61075], [5.76645, 0.0, 9.61075], [5.76645, 1.92215, 7.6886], [3.8443, 3.8443, 0.0], [3.8443, 5.76645, 1.92215], [5.76645, 3.8443, 1.92215], [5.76645, 5.76645, 0.0], [3.8443, 3.8443, 3.8443], [3.8443, 5.76645, 5.76645], [5.76645, 3.8443, 5.76645], [5.76645, 5.76645, 3.8443], [3.8443, 3.8443, 7.6886], [3.8443, 5.76645, 9.61075], [5.76645, 3.8443, 9.61075], [5.76645, 5.76645, 7.6886], [3.8443, 7.6886, 0.0], [3.8443, 9.61075, 1.92215], [5.76645, 7.6886, 1.92215], [5.76645, 9.61075, 0.0], [3.8443, 7.6886, 3.8443], [3.8443, 9.61075, 5.76645], [5.76645, 7.6886, 5.76645], [5.76645, 9.61075, 3.8443], [3.8443, 7.6886, 7.6886], [3.8443, 9.61075, 9.61075], [5.76645, 7.6886, 9.61075], [5.76645, 9.61075, 7.6886], [7.6886, 0.0, 0.0], [7.6886, 1.92215, 1.92215], [9.61075, 0.0, 1.92215], [9.61075, 1.92215, 0.0], [7.6886, 0.0, 3.8443], [7.6886, 1.92215, 5.76645], [9.61075, 0.0, 5.76645], [9.61075, 1.92215, 3.8443], [7.6886, 0.0, 7.6886], [7.6886, 1.92215, 9.61075], [9.61075, 0.0, 9.61075], [9.61075, 1.92215, 7.6886], [7.6886, 3.8443, 0.0], [7.6886, 5.76645, 1.92215], [9.61075, 3.8443, 1.92215], [9.61075, 5.76645, 0.0], [7.6886, 3.8443, 3.8443], [7.6886, 5.76645, 5.76645], [9.61075, 3.8443, 5.76645], [9.61075, 5.76645, 3.8443], [7.6886, 3.8443, 7.6886], [7.6886, 5.76645, 9.61075], [9.61075, 3.8443, 9.61075], [9.61075, 5.76645, 7.6886], [7.6886, 7.6886, 0.0], [7.6886, 9.61075, 1.92215], [9.61075, 7.6886, 1.92215], [9.61075, 9.61075, 0.0], [7.6886, 7.6886, 3.8443], [7.6886, 9.61075, 5.76645], [9.61075, 7.6886, 5.76645], [9.61075, 9.61075, 3.8443], [7.6886, 7.6886, 7.6886], [7.6886, 9.61075, 9.61075], [9.61075, 7.6886, 9.61075], [9.61075, 9.61075, 7.6886]]}, "relaxed_by_dft_angstrom": {"symbols": ["Ir", "Ir", "Ir", "Ir", "Ir", "Ir", "Ir", "Ir", "Ir", "Ir", "Ir", "Ir", "Ir", "Ir", "Ir", "Ir", "Ir", "Ir", "Ir", "Ir", "Ir", "Ir", "Ir", "Ir", "Ir", "Ir", "Ir", "Ir", "Ir", "Ir", "Ir", "Ir", "Ir", "Ir", "Ir", "Ir", "Ir", "Ir", "Ir", "Ir", "Ir", "Ir", "Ir", "Ir", "Ir", "Ir", "Ir", "Ir", "Ir", "Ir", "Ir", "Ir", "Ir", "Ir", "Ir", "Ir", "Ir", "Ir", "Ir", "Ir", "Ir", "Ir", "Ir", "Ir", "Ir", "Ir", "Ir", "Ir", "Ir", "Ir", "Ir", "Ir", "Ir", "Ir", "Ir", "Ir", "Ir", "Ir", "Ir", "Ir", "Ir", "Ir", "Ir", "Ir", "Ir", "Ir", "Ir", "Ir", "Ir", "Ir", "Ir", "Ir", "Ir", "Ir", "Ir", "Ir", "Ir", "Ir", "Ir", "Ir", "Ir", "Ir", "Ir", "Ir", "Ir", "Ir", "Ir", "Ir"], "cell": [[11.5329, 0.0, 0.0], [0.0, 11.5329, 0.0], [0.0, 0.0, 11.5329]], "positions": [[-0.0, -0.0, -0.0], [-0.0, 1.92215, 1.92215], [1.92215, -0.0, 1.92215], [1.92215, 1.92215, -0.0], [-0.0, -0.0, 3.8443], [-0.0, 1.92215, 5.76645], [1.92215, -0.0, 5.76645], [1.92215, 1.92215, 3.8443], [-0.0, -0.0, 7.6886], [-0.0, 1.92215, 9.61075], [1.92215, -0.0, 9.61075], [1.92215, 1.92215, 7.6886], [-0.0, 3.8443, -0.0], [-0.0, 5.76645, 1.92215], [1.92215, 3.8443, 1.92215], [1.92215, 5.76645, -0.0], [-0.0, 3.8443, 3.8443], [-0.0, 5.76645, 5.76645], [1.92215, 3.8443, 5.76645], [1.92215, 5.76645, 3.8443], [-0.0, 3.8443, 7.6886], [-0.0, 5.76645, 9.61075], [1.92215, 3.8443, 9.61075], [1.92215, 5.76645, 7.6886], [-0.0, 7.6886, -0.0], [-0.0, 9.61075, 1.92215], [1.92215, 7.6886, 1.92215], [1.92215, 9.61075, -0.0], [-0.0, 7.6886, 3.8443], [-0.0, 9.61075, 5.76645], [1.92215, 7.6886, 5.76645], [1.92215, 9.61075, 3.8443], [-0.0, 7.6886, 7.6886], [-0.0, 9.61075, 9.61075], [1.92215, 7.6886, 9.61075], [1.92215, 9.61075, 7.6886], [3.8443, -0.0, -0.0], [3.8443, 1.92215, 1.92215], [5.76645, -0.0, 1.92215], [5.76645, 1.92215, -0.0], [3.8443, -0.0, 3.8443], [3.8443, 1.92215, 5.76645], [5.76645, -0.0, 5.76645], [5.76645, 1.92215, 3.8443], [3.8443, -0.0, 7.6886], [3.8443, 1.92215, 9.61075], [5.76645, -0.0, 9.61075], [5.76645, 1.92215, 7.6886], [3.8443, 3.8443, -0.0], [3.8443, 5.76645, 1.92215], [5.76645, 3.8443, 1.92215], [5.76645, 5.76645, -0.0], [3.8443, 3.8443, 3.8443], [3.8443, 5.76645, 5.76645], [5.76645, 3.8443, 5.76645], [5.76645, 5.76645, 3.8443], [3.8443, 3.8443, 7.6886], [3.8443, 5.76645, 9.61075], [5.76645, 3.8443, 9.61075], [5.76645, 5.76645, 7.6886], [3.8443, 7.6886, -0.0], [3.8443, 9.61075, 1.92215], [5.76645, 7.6886, 1.92215], [5.76645, 9.61075, -0.0], [3.8443, 7.6886, 3.8443], [3.8443, 9.61075, 5.76645], [5.76645, 7.6886, 5.76645], [5.76645, 9.61075, 3.8443], [3.8443, 7.6886, 7.6886], [3.8443, 9.61075, 9.61075], [5.76645, 7.6886, 9.61075], [5.76645, 9.61075, 7.6886], [7.6886, -0.0, -0.0], [7.6886, 1.92215, 1.92215], [9.61075, -0.0, 1.92215], [9.61075, 1.92215, -0.0], [7.6886, -0.0, 3.8443], [7.6886, 1.92215, 5.76645], [9.61075, -0.0, 5.76645], [9.61075, 1.92215, 3.8443], [7.6886, -0.0, 7.6886], [7.6886, 1.92215, 9.61075], [9.61075, -0.0, 9.61075], [9.61075, 1.92215, 7.6886], [7.6886, 3.8443, -0.0], [7.6886, 5.76645, 1.92215], [9.61075, 3.8443, 1.92215], [9.61075, 5.76645, -0.0], [7.6886, 3.8443, 3.8443], [7.6886, 5.76645, 5.76645], [9.61075, 3.8443, 5.76645], [9.61075, 5.76645, 3.8443], [7.6886, 3.8443, 7.6886], [7.6886, 5.76645, 9.61075], [9.61075, 3.8443, 9.61075], [9.61075, 5.76645, 7.6886], [7.6886, 7.6886, -0.0], [7.6886, 9.61075, 1.92215], [9.61075, 7.6886, 1.92215], [9.61075, 9.61075, -0.0], [7.6886, 7.6886, 3.8443], [7.6886, 9.61075, 5.76645], [9.61075, 7.6886, 5.76645], [9.61075, 9.61075, 3.8443], [7.6886, 7.6886, 7.6886], [7.6886, 9.61075, 9.61075], [9.61075, 7.6886, 9.61075], [9.61075, 9.61075, 7.6886]]}}, {"cell": "grain with one Tl", "site": "in place of one Ir, 12 neighbours at 2.79 Å and the next at 3.83", "energy_from_the_grain_eV": 0.0, "k_mesh": [6, 6, 6], "energy_eV": -1289969.2377889124, "stress_GPa": [[-1.7391, -0.0, -0.0], [-0.0, -1.7391, -0.0], [-0.0, -0.0, -1.7391]], "total_site_moment_bohr_magnetons": 0.0, "start_made_by": "relaxation in the learned potential PET-OMat", "start_angstrom": {"symbols": ["Tl", "Ir", "Ir", "Ir", "Ir", "Ir", "Ir", "Ir", "Ir", "Ir", "Ir", "Ir", "Ir", "Ir", "Ir", "Ir", "Ir", "Ir", "Ir", "Ir", "Ir", "Ir", "Ir", "Ir", "Ir", "Ir", "Ir", "Ir", "Ir", "Ir", "Ir", "Ir", "Ir", "Ir", "Ir", "Ir", "Ir", "Ir", "Ir", "Ir", "Ir", "Ir", "Ir", "Ir", "Ir", "Ir", "Ir", "Ir", "Ir", "Ir", "Ir", "Ir", "Ir", "Ir", "Ir", "Ir", "Ir", "Ir", "Ir", "Ir", "Ir", "Ir", "Ir", "Ir", "Ir", "Ir", "Ir", "Ir", "Ir", "Ir", "Ir", "Ir", "Ir", "Ir", "Ir", "Ir", "Ir", "Ir", "Ir", "Ir", "Ir", "Ir", "Ir", "Ir", "Ir", "Ir", "Ir", "Ir", "Ir", "Ir", "Ir", "Ir", "Ir", "Ir", "Ir", "Ir", "Ir", "Ir", "Ir", "Ir", "Ir", "Ir", "Ir", "Ir", "Ir", "Ir", "Ir", "Ir"], "cell": [[11.5329, 0.0, 0.0], [0.0, 11.5329, 0.0], [0.0, 0.0, 11.5329]], "positions": [[0.001142, 0.002503, 0.005775], [0.001142, 1.975548, 1.97882], [1.974187, 0.002503, 1.97882], [1.974187, 1.975548, 0.005775], [0.001142, 0.002503, 3.838692], [0.001142, 1.926105, 5.772225], [1.924744, 0.002503, 5.772225], [1.925572, 1.926933, 3.856477], [0.001142, 0.002503, 7.705758], [0.001142, 1.975548, 9.56563], [1.974187, 0.002503, 9.56563], [1.925572, 1.926933, 7.687974], [0.001142, 3.83542, 0.005775], [0.001142, 5.768953, 1.929377], [1.925572, 3.853205, 1.930205], [1.924744, 5.768953, 0.005775], [0.001142, 3.85933, 3.862602], [0.001142, 5.768953, 5.772225], [1.927317, 3.848194, 5.772225], [1.927317, 5.768953, 3.851466], [0.001142, 3.85933, 7.681848], [0.001142, 5.768953, 9.615073], [1.925572, 3.853205, 9.614245], [1.927317, 5.768953, 7.692984], [0.001142, 7.702486, 0.005775], [0.001142, 9.562358, 1.97882], [1.925572, 7.684702, 1.930205], [1.974187, 9.562358, 0.005775], [0.001142, 7.678577, 3.862602], [0.001142, 9.611801, 5.772225], [1.927317, 7.689712, 5.772225], [1.925572, 9.610973, 3.856477], [0.001142, 7.678577, 7.681848], [0.001142, 9.562358, 9.56563], [1.925572, 7.684702, 9.614245], [1.925572, 9.610973, 7.687974], [3.834058, 0.002503, 0.005775], [3.851843, 1.926933, 1.930205], [5.767592, 0.002503, 1.929377], [5.767592, 1.926105, 0.005775], [3.857968, 0.002503, 3.862602], [3.846833, 1.928678, 5.772225], [5.767592, 0.002503, 5.772225], [5.767592, 1.928678, 3.851466], [3.857968, 0.002503, 7.681848], [3.851843, 1.926933, 9.614245], [5.767592, 0.002503, 9.615073], [5.767592, 1.928678, 7.692984], [3.857968, 3.85933, 0.005775], [3.846833, 5.768953, 1.93195], [5.767592, 3.848194, 1.93195], [5.767592, 5.768953, 0.005775], [3.846338, 3.8477, 3.850972], [3.846985, 5.768953, 5.772225], [5.767592, 3.848347, 5.772225], [5.767592, 5.768953, 3.851618], [3.846338, 3.8477, 7.693478], [3.846833, 5.768953, 9.6125], [5.767592, 3.848194, 9.6125], [5.767592, 5.768953, 7.692832], [3.857968, 7.678577, 0.005775], [3.851843, 9.610973, 1.930205], [5.767592, 7.689712, 1.93195], [5.767592, 9.611801, 0.005775], [3.846338, 7.690206, 3.850972], [3.846833, 9.609228, 5.772225], [5.767592, 7.68956, 5.772225], [5.767592, 9.609228, 3.851466], [3.846338, 7.690206, 7.693478], [3.851843, 9.610973, 9.614245], [5.767592, 7.689712, 9.6125], [5.767592, 9.609228, 7.692984], [7.701125, 0.002503, 0.005775], [7.68334, 1.926933, 1.930205], [9.560997, 0.002503, 1.97882], [9.560997, 1.975548, 0.005775], [7.677215, 0.002503, 3.862602], [7.688351, 1.928678, 5.772225], [9.61044, 0.002503, 5.772225], [9.609612, 1.926933, 3.856477], [7.677215, 0.002503, 7.681848], [7.68334, 1.926933, 9.614245], [9.560997, 0.002503, 9.56563], [9.609612, 1.926933, 7.687974], [7.677215, 3.85933, 0.005775], [7.688351, 5.768953, 1.93195], [9.609612, 3.853205, 1.930205], [9.61044, 5.768953, 0.005775], [7.688845, 3.8477, 3.850972], [7.688198, 5.768953, 5.772225], [9.607867, 3.848194, 5.772225], [9.607867, 5.768953, 3.851466], [7.688845, 3.8477, 7.693478], [7.688351, 5.768953, 9.6125], [9.609612, 3.853205, 9.614245], [9.607867, 5.768953, 7.692984], [7.677215, 7.678577, 0.005775], [7.68334, 9.610973, 1.930205], [9.609612, 7.684702, 1.930205], [9.560997, 9.562358, 0.005775], [7.688845, 7.690206, 3.850972], [7.688351, 9.609228, 5.772225], [9.607867, 7.689712, 5.772225], [9.609612, 9.610973, 3.856477], [7.688845, 7.690206, 7.693478], [7.68334, 9.610973, 9.614245], [9.609612, 7.684702, 9.614245], [9.609612, 9.610973, 7.687974]]}, "relaxed_by_dft_angstrom": {"symbols": ["Tl", "Ir", "Ir", "Ir", "Ir", "Ir", "Ir", "Ir", "Ir", "Ir", "Ir", "Ir", "Ir", "Ir", "Ir", "Ir", "Ir", "Ir", "Ir", "Ir", "Ir", "Ir", "Ir", "Ir", "Ir", "Ir", "Ir", "Ir", "Ir", "Ir", "Ir", "Ir", "Ir", "Ir", "Ir", "Ir", "Ir", "Ir", "Ir", "Ir", "Ir", "Ir", "Ir", "Ir", "Ir", "Ir", "Ir", "Ir", "Ir", "Ir", "Ir", "Ir", "Ir", "Ir", "Ir", "Ir", "Ir", "Ir", "Ir", "Ir", "Ir", "Ir", "Ir", "Ir", "Ir", "Ir", "Ir", "Ir", "Ir", "Ir", "Ir", "Ir", "Ir", "Ir", "Ir", "Ir", "Ir", "Ir", "Ir", "Ir", "Ir", "Ir", "Ir", "Ir", "Ir", "Ir", "Ir", "Ir", "Ir", "Ir", "Ir", "Ir", "Ir", "Ir", "Ir", "Ir", "Ir", "Ir", "Ir", "Ir", "Ir", "Ir", "Ir", "Ir", "Ir", "Ir", "Ir", "Ir"], "cell": [[11.5329, 0.0, 0.0], [0.0, 11.5329, 0.0], [0.0, 0.0, 11.5329]], "positions": [[0.001142, 0.002503, 0.005775], [0.001142, 1.972096, 1.975368], [1.970735, 0.002503, 1.975368], [1.970735, 1.972096, 0.005775], [0.001142, 0.002503, 3.839696], [0.001142, 1.924294, 5.772225], [1.922933, 0.002503, 5.772225], [1.9266, 1.927962, 3.855633], [0.001142, 0.002503, 7.704754], [0.001142, 1.972096, 9.569082], [1.970735, 0.002503, 9.569082], [1.9266, 1.927962, 7.688817], [0.001142, 3.836424, 0.005775], [0.001142, 5.768953, 1.927566], [1.9266, 3.852361, 1.931233], [1.922933, 5.768953, 0.005775], [0.001142, 3.860178, 3.86345], [0.001142, 5.768953, 5.772225], [1.927193, 3.84798, 5.772225], [1.927193, 5.768953, 3.851252], [0.001142, 3.860178, 7.681], [0.001142, 5.768953, 9.616884], [1.9266, 3.852361, 9.613217], [1.927193, 5.768953, 7.693198], [0.001142, 7.701482, 0.005775], [0.001142, 9.56581, 1.975368], [1.9266, 7.685545, 1.931233], [1.970735, 9.56581, 0.005775], [0.001142, 7.677728, 3.86345], [0.001142, 9.613612, 5.772225], [1.927193, 7.689926, 5.772225], [1.9266, 9.609945, 3.855633], [0.001142, 7.677728, 7.681], [0.001142, 9.56581, 9.569082], [1.9266, 7.685545, 9.613217], [1.9266, 9.609945, 7.688817], [3.835062, 0.002503, 0.005775], [3.851, 1.927962, 1.931233], [5.767592, 0.002503, 1.927566], [5.767592, 1.924294, 0.005775], [3.858817, 0.002503, 3.86345], [3.846619, 1.928554, 5.772225], [5.767592, 0.002503, 5.772225], [5.767592, 1.928554, 3.851252], [3.858817, 0.002503, 7.681], [3.851, 1.927962, 9.613217], [5.767592, 0.002503, 9.616884], [5.767592, 1.928554, 7.693198], [3.858817, 3.860178, 0.005775], [3.846619, 5.768953, 1.931826], [5.767592, 3.84798, 1.931826], [5.767592, 5.768953, 0.005775], [3.84645, 3.847811, 3.851083], [3.846976, 5.768953, 5.772225], [5.767592, 3.848337, 5.772225], [5.767592, 5.768953, 3.851609], [3.84645, 3.847811, 7.693367], [3.846619, 5.768953, 9.612624], [5.767592, 3.84798, 9.612624], [5.767592, 5.768953, 7.692841], [3.858817, 7.677728, 0.005775], [3.851, 9.609945, 1.931233], [5.767592, 7.689926, 1.931826], [5.767592, 9.613612, 0.005775], [3.84645, 7.690095, 3.851083], [3.846619, 9.609352, 5.772225], [5.767592, 7.689569, 5.772225], [5.767592, 9.609352, 3.851252], [3.84645, 7.690095, 7.693367], [3.851, 9.609945, 9.613217], [5.767592, 7.689926, 9.612624], [5.767592, 9.609352, 7.693198], [7.700121, 0.002503, 0.005775], [7.684184, 1.927962, 1.931233], [9.564449, 0.002503, 1.975368], [9.564449, 1.972096, 0.005775], [7.676367, 0.002503, 3.86345], [7.688565, 1.928554, 5.772225], [9.612251, 0.002503, 5.772225], [9.608583, 1.927962, 3.855633], [7.676367, 0.002503, 7.681], [7.684184, 1.927962, 9.613217], [9.564449, 0.002503, 9.569082], [9.608583, 1.927962, 7.688817], [7.676367, 3.860178, 0.005775], [7.688565, 5.768953, 1.931826], [9.608583, 3.852361, 1.931233], [9.612251, 5.768953, 0.005775], [7.688733, 3.847811, 3.851083], [7.688208, 5.768953, 5.772225], [9.607991, 3.84798, 5.772225], [9.607991, 5.768953, 3.851252], [7.688733, 3.847811, 7.693367], [7.688565, 5.768953, 9.612624], [9.608583, 3.852361, 9.613217], [9.607991, 5.768953, 7.693198], [7.676367, 7.677728, 0.005775], [7.684184, 9.609945, 1.931233], [9.608583, 7.685545, 1.931233], [9.564449, 9.56581, 0.005775], [7.688733, 7.690095, 3.851083], [7.688565, 9.609352, 5.772225], [9.607991, 7.689926, 5.772225], [9.608583, 9.609945, 3.855633], [7.688733, 7.690095, 7.693367], [7.684184, 9.609945, 9.613217], [9.608583, 7.685545, 9.613217], [9.608583, 9.609945, 7.688817]]}}, {"cell": "clean Σ5(210) tilt boundary", "k_mesh": [4, 4, 2], "energy_eV": -1051473.5005912539, "stress_GPa": [[4.3526, 0.0093, -0.1325], [0.0093, 4.9771, -0.5506], [-0.1325, -0.5506, -0.8542]], "total_site_moment_bohr_magnetons": 0.0, "start_made_by": "relaxation in the learned potential PET-OMat", "start_angstrom": {"symbols": ["Ir", "Ir", "Ir", "Ir", "Ir", "Ir", "Ir", "Ir", "Ir", "Ir", "Ir", "Ir", "Ir", "Ir", "Ir", "Ir", "Ir", "Ir", "Ir", "Ir", "Ir", "Ir", "Ir", "Ir", "Ir", "Ir", "Ir", "Ir", "Ir", "Ir", "Ir", "Ir", "Ir", "Ir", "Ir", "Ir", "Ir", "Ir", "Ir", "Ir", "Ir", "Ir", "Ir", "Ir", "Ir", "Ir", "Ir", "Ir", "Ir", "Ir", "Ir", "Ir", "Ir", "Ir", "Ir", "Ir", "Ir", "Ir", "Ir", "Ir", "Ir", "Ir", "Ir", "Ir", "Ir", "Ir", "Ir", "Ir", "Ir", "Ir", "Ir", "Ir", "Ir", "Ir", "Ir", "Ir", "Ir", "Ir", "Ir", "Ir", "Ir", "Ir", "Ir", "Ir", "Ir", "Ir", "Ir", "Ir"], "cell": [[7.6886, 0.0, 0.0], [0.0, 8.596116, 0.0], [1.890114, -0.787977, 19.69206]], "positions": [[5.745089, 3.503248, 15.555771], [5.747424, 0.955729, 16.19717], [3.823644, 2.66085, 17.117439], [3.823365, 0.11737, 18.029207], [5.74536, 1.806899, 18.804414], [9.588914, -0.77176, 19.70333], [1.931605, 1.735617, 0.910186], [3.853599, 3.425146, 1.685393], [3.85332, 0.881667, 2.597161], [1.929541, 2.586787, 3.51743], [1.931875, 0.039269, 4.158829], [3.830864, 1.742707, 14.346239], [5.760221, 3.463011, 13.145209], [1.914911, 0.926556, 12.472252], [3.837182, 2.613787, 11.614304], [3.838353, 0.076797, 10.681749], [1.916332, 1.771258, 9.8573], [3.838612, 3.46572, 9.032851], [3.839782, 0.92873, 8.100296], [5.762053, 2.61596, 7.242348], [1.916743, 0.079505, 6.569391], [3.8461, 1.79981, 5.368361], [7.667239, 7.801306, 15.555771], [7.669574, 5.253787, 16.19717], [5.745794, 6.958908, 17.117439], [5.745515, 4.415428, 18.029207], [7.66751, 6.104957, 18.804414], [3.822464, 3.526299, 19.70333], [3.853755, 6.033675, 0.910186], [5.775749, 7.723204, 1.685393], [5.77547, 5.179725, 2.597161], [3.851691, 6.884845, 3.51743], [3.854025, 4.337327, 4.158829], [5.753014, 6.040765, 14.346239], [7.682371, 7.761069, 13.145209], [3.837061, 5.224614, 12.472252], [5.759332, 6.911845, 11.614304], [5.760503, 4.374855, 10.681749], [3.838482, 6.069316, 9.8573], [5.760762, 7.763778, 9.032851], [5.761932, 5.226788, 8.100296], [7.684203, 6.914018, 7.242348], [3.838893, 4.377563, 6.569391], [5.76825, 6.097868, 5.368361], [1.900789, 3.503248, 15.555771], [1.903124, 0.955729, 16.19717], [7.667944, 2.66085, 17.117439], [7.667665, 0.11737, 18.029207], [1.90106, 1.806899, 18.804414], [5.744614, -0.77176, 19.70333], [5.775905, 1.735617, 0.910186], [7.697899, 3.425146, 1.685393], [7.69762, 0.881667, 2.597161], [5.773841, 2.586787, 3.51743], [5.776175, 0.039269, 4.158829], [7.675164, 1.742707, 14.346239], [1.915921, 3.463011, 13.145209], [5.759211, 0.926556, 12.472252], [7.681482, 2.613787, 11.614304], [7.682653, 0.076797, 10.681749], [5.760632, 1.771258, 9.8573], [7.682912, 3.46572, 9.032851], [7.684082, 0.92873, 8.100296], [1.917753, 2.61596, 7.242348], [5.761043, 0.079505, 6.569391], [7.6904, 1.79981, 5.368361], [3.822939, 7.801306, 15.555771], [3.825274, 5.253787, 16.19717], [1.901494, 6.958908, 17.117439], [1.901215, 4.415428, 18.029207], [3.82321, 6.104957, 18.804414], [7.666764, 3.526299, 19.70333], [7.698055, 6.033675, 0.910186], [1.931449, 7.723204, 1.685393], [1.93117, 5.179725, 2.597161], [7.695991, 6.884845, 3.51743], [7.698325, 4.337327, 4.158829], [1.908714, 6.040765, 14.346239], [3.838071, 7.761069, 13.145209], [7.681361, 5.224614, 12.472252], [1.915032, 6.911845, 11.614304], [1.916203, 4.374855, 10.681749], [7.682782, 6.069316, 9.8573], [1.916462, 7.763778, 9.032851], [1.917632, 5.226788, 8.100296], [3.839903, 6.914018, 7.242348], [7.683193, 4.377563, 6.569391], [1.92395, 6.097868, 5.368361]]}, "relaxed_by_dft_angstrom": {"symbols": ["Ir", "Ir", "Ir", "Ir", "Ir", "Ir", "Ir", "Ir", "Ir", "Ir", "Ir", "Ir", "Ir", "Ir", "Ir", "Ir", "Ir", "Ir", "Ir", "Ir", "Ir", "Ir", "Ir", "Ir", "Ir", "Ir", "Ir", "Ir", "Ir", "Ir", "Ir", "Ir", "Ir", "Ir", "Ir", "Ir", "Ir", "Ir", "Ir", "Ir", "Ir", "Ir", "Ir", "Ir", "Ir", "Ir", "Ir", "Ir", "Ir", "Ir", "Ir", "Ir", "Ir", "Ir", "Ir", "Ir", "Ir", "Ir", "Ir", "Ir", "Ir", "Ir", "Ir", "Ir", "Ir", "Ir", "Ir", "Ir", "Ir", "Ir", "Ir", "Ir", "Ir", "Ir", "Ir", "Ir", "Ir", "Ir", "Ir", "Ir", "Ir", "Ir", "Ir", "Ir", "Ir", "Ir", "Ir", "Ir"], "cell": [[7.6886, 0.0, 0.0], [0.0, 8.596116, 0.0], [1.890114, -0.787977, 19.69206]], "positions": [[5.74507, 3.507151, 15.552543], [5.747005, 0.956034, 16.211395], [3.823816, 2.675228, 17.130633], [3.823173, 0.119091, 18.03017], [5.745044, 1.812595, 18.803664], [9.588914, -0.771759, 19.70333], [1.93192, 1.729922, 0.910936], [3.853791, 3.423425, 1.68443], [3.853148, 0.867288, 2.583967], [1.929959, 2.586482, 3.503205], [1.931894, 0.035366, 4.162057], [3.831095, 1.735178, 14.336162], [5.760134, 3.450643, 13.148311], [1.9144, 0.919624, 12.457436], [3.837119, 2.622709, 11.604818], [3.838188, 0.066675, 10.683471], [1.916332, 1.771258, 9.8573], [3.838776, 3.475842, 9.031129], [3.839846, 0.919807, 8.109782], [5.762564, 2.622892, 7.257164], [1.91683, 0.091873, 6.566289], [3.84587, 1.807338, 5.378438], [7.66722, 7.805209, 15.552543], [7.669155, 5.254092, 16.211395], [5.745966, 6.973286, 17.130633], [5.745323, 4.417149, 18.03017], [7.667194, 6.110653, 18.803664], [3.822464, 3.526299, 19.70333], [3.85407, 6.02798, 0.910936], [5.775941, 7.721483, 1.68443], [5.775298, 5.165346, 2.583967], [3.852109, 6.88454, 3.503205], [3.854044, 4.333424, 4.162057], [5.753245, 6.033236, 14.336162], [7.682284, 7.748701, 13.148311], [3.83655, 5.217682, 12.457436], [5.759269, 6.920767, 11.604818], [5.760338, 4.364733, 10.683471], [3.838482, 6.069316, 9.8573], [5.760926, 7.7739, 9.031129], [5.761996, 5.217865, 8.109782], [7.684714, 6.92095, 7.257164], [3.83898, 4.389931, 6.566289], [5.76802, 6.105396, 5.378438], [1.90077, 3.507151, 15.552543], [1.902705, 0.956034, 16.211395], [7.668116, 2.675228, 17.130633], [7.667473, 0.119091, 18.03017], [1.900744, 1.812595, 18.803664], [5.744614, -0.771759, 19.70333], [5.77622, 1.729922, 0.910936], [7.698091, 3.423425, 1.68443], [7.697448, 0.867288, 2.583967], [5.774259, 2.586482, 3.503205], [5.776194, 0.035366, 4.162057], [7.675395, 1.735178, 14.336162], [1.915834, 3.450643, 13.148311], [5.7587, 0.919624, 12.457436], [7.681419, 2.622709, 11.604818], [7.682488, 0.066675, 10.683471], [5.760632, 1.771258, 9.8573], [7.683076, 3.475842, 9.031129], [7.684146, 0.919807, 8.109782], [1.918264, 2.622892, 7.257164], [5.76113, 0.091873, 6.566289], [7.69017, 1.807338, 5.378438], [3.82292, 7.805209, 15.552543], [3.824855, 5.254092, 16.211395], [1.901666, 6.973286, 17.130633], [1.901023, 4.417149, 18.03017], [3.822894, 6.110653, 18.803664], [7.666764, 3.526299, 19.70333], [7.69837, 6.02798, 0.910936], [1.931641, 7.721483, 1.68443], [1.930998, 5.165346, 2.583967], [7.696409, 6.88454, 3.503205], [7.698344, 4.333424, 4.162057], [1.908945, 6.033236, 14.336162], [3.837984, 7.748701, 13.148311], [7.68085, 5.217682, 12.457436], [1.914969, 6.920767, 11.604818], [1.916038, 4.364733, 10.683471], [7.682782, 6.069316, 9.8573], [1.916626, 7.7739, 9.031129], [1.917696, 5.217865, 8.109782], [3.840414, 6.92095, 7.257164], [7.68328, 4.389931, 6.566289], [1.92372, 6.105396, 5.378438]]}}, {"cell": "Σ5(210) tilt boundary with one Tl", "site": "in place of one Ir, 0.0 Å from site 3, 12 neighbours at 2.87–2.97 Å and the next at 3.84", "energy_from_the_grain_eV": -1.676, "k_mesh": [4, 4, 2], "energy_eV": -1050982.6916758763, "stress_GPa": [[2.6756, 0.007, -0.1412], [0.007, 3.2509, -0.3718], [-0.1412, -0.3718, -3.3044]], "total_site_moment_bohr_magnetons": 0.0, "start_made_by": "relaxation in the learned potential PET-OMat", "start_angstrom": {"symbols": ["Ir", "Ir", "Ir", "Ir", "Ir", "Ir", "Ir", "Ir", "Ir", "Ir", "Ir", "Ir", "Ir", "Ir", "Ir", "Ir", "Ir", "Ir", "Ir", "Ir", "Ir", "Ir", "Ir", "Ir", "Ir", "Ir", "Ir", "Ir", "Ir", "Ir", "Ir", "Ir", "Ir", "Ir", "Ir", "Ir", "Ir", "Ir", "Ir", "Ir", "Ir", "Ir", "Ir", "Ir", "Ir", "Ir", "Ir", "Ir", "Ir", "Ir", "Ir", "Ir", "Ir", "Ir", "Ir", "Ir", "Ir", "Ir", "Ir", "Ir", "Ir", "Ir", "Ir", "Ir", "Ir", "Ir", "Ir", "Ir", "Ir", "Ir", "Ir", "Ir", "Ir", "Ir", "Ir", "Ir", "Ir", "Ir", "Ir", "Ir", "Ir", "Ir", "Ir", "Ir", "Ir", "Ir", "Ir", "Tl"], "cell": [[7.6886, 0.0, 0.0], [0.0, 8.596116, 0.0], [1.890114, -0.787977, 19.69206]], "positions": [[5.745573, 3.517579, 15.55401], [5.750385, 0.964393, 16.21011], [3.825469, 2.683657, 17.128957], [3.825283, 0.130507, 18.026255], [5.74887, 1.82092, 18.793294], [9.591003, -0.75896, 19.696775], [1.934003, 1.740383, 0.90224], [3.854732, 3.438202, 1.667763], [3.86207, 0.891062, 2.579289], [1.931871, 2.638101, 3.489189], [1.933931, 0.107462, 4.151458], [3.830618, 1.736972, 14.34251], [5.75767, 3.43533, 13.160046], [1.912357, 0.905025, 12.477626], [3.835983, 2.605241, 11.628837], [3.835541, 0.055137, 10.701656], [1.914053, 1.757615, 9.878354], [3.836619, 3.464974, 9.062776], [3.842905, 0.917294, 8.127494], [5.760228, 2.600645, 7.304405], [1.914352, 0.129534, 6.583522], [3.843634, 1.812802, 5.379399], [7.669436, 7.814286, 15.554903], [7.671117, 5.262303, 16.211283], [5.746187, 6.98325, 17.127245], [5.748474, 4.429081, 18.017848], [7.668882, 6.120814, 18.790574], [3.824311, 3.526668, 19.674069], [3.849144, 6.040135, 0.88496], [5.778382, 7.748934, 1.651092], [5.777146, 5.179139, 2.552724], [3.89664, 6.920288, 3.413756], [3.902998, 4.335001, 4.156407], [5.751872, 6.0371, 14.34473], [7.683149, 7.737457, 13.15886], [3.834902, 5.20471, 12.491482], [5.757049, 6.903346, 11.636486], [5.758308, 4.353265, 10.707062], [3.83084, 6.053944, 9.897621], [5.758464, 7.775186, 9.078219], [5.759642, 5.209965, 8.149459], [7.647238, 6.93352, 7.358335], [3.884962, 4.355836, 6.579755], [5.766341, 6.102153, 5.380951], [1.903907, 3.519625, 15.553895], [1.903162, 0.965086, 16.209921], [7.670269, 2.684286, 17.125224], [7.66959, 0.130566, 18.020129], [1.900908, 1.820958, 18.79317], [5.74621, -0.758977, 19.696979], [5.778371, 1.746603, 0.885476], [7.701514, 3.438222, 1.667052], [7.692968, 0.891258, 2.579692], [5.776228, 2.586308, 3.471079], [5.777856, 0.051016, 4.166132], [7.674431, 1.736034, 14.340153], [1.91301, 3.429741, 13.159877], [5.756526, 0.905615, 12.486669], [7.678335, 2.604839, 11.628714], [7.680416, 0.054996, 10.700844], [5.758239, 1.759785, 9.89616], [7.681284, 3.465096, 9.062119], [7.676723, 0.917526, 8.126865], [1.915828, 2.647878, 7.289489], [5.758529, 0.074647, 6.574555], [7.691767, 1.811354, 5.378758], [3.824393, 7.817777, 15.55685], [3.826624, 5.264073, 16.211659], [1.905208, 6.983117, 17.127854], [1.901989, 4.429696, 18.019455], [3.825177, 6.124532, 18.800483], [7.668369, 3.538586, 19.691872], [7.70707, 6.040213, 0.884727], [1.933575, 7.731278, 1.699215], [1.932803, 5.13906, 2.535622], [7.656718, 6.920779, 3.413555], [7.650904, 4.33391, 4.157149], [1.908792, 6.03755, 14.344708], [3.831769, 7.737259, 13.159821], [7.678314, 5.204738, 12.491585], [1.913122, 6.910555, 11.622021], [1.913639, 4.343977, 10.72398], [7.685544, 6.054312, 9.897504], [1.914302, 7.758917, 9.033905], [1.915037, 5.169574, 8.170269], [3.872291, 6.934275, 7.358051], [7.633107, 4.35698, 6.580027], [1.923397, 6.112042, 5.378712]]}, "relaxed_by_dft_angstrom": {"symbols": ["Ir", "Ir", "Ir", "Ir", "Ir", "Ir", "Ir", "Ir", "Ir", "Ir", "Ir", "Ir", "Ir", "Ir", "Ir", "Ir", "Ir", "Ir", "Ir", "Ir", "Ir", "Ir", "Ir", "Ir", "Ir", "Ir", "Ir", "Ir", "Ir", "Ir", "Ir", "Ir", "Ir", "Ir", "Ir", "Ir", "Ir", "Ir", "Ir", "Ir", "Ir", "Ir", "Ir", "Ir", "Ir", "Ir", "Ir", "Ir", "Ir", "Ir", "Ir", "Ir", "Ir", "Ir", "Ir", "Ir", "Ir", "Ir", "Ir", "Ir", "Ir", "Ir", "Ir", "Ir", "Ir", "Ir", "Ir", "Ir", "Ir", "Ir", "Ir", "Ir", "Ir", "Ir", "Ir", "Ir", "Ir", "Ir", "Ir", "Ir", "Ir", "Ir", "Ir", "Ir", "Ir", "Ir", "Ir", "Tl"], "cell": [[7.6886, 0.0, 0.0], [0.0, 8.596116, 0.0], [1.890114, -0.787977, 19.69206]], "positions": [[5.744231, 3.518323, 15.556056], [5.750125, 0.965585, 16.20991], [3.823092, 2.686605, 17.131696], [3.823513, 0.134744, 18.025015], [5.747048, 1.824465, 18.795983], [9.589638, -0.756256, 19.69929], [1.932001, 1.74588, 0.896906], [3.849285, 3.444193, 1.671311], [3.860992, 0.895761, 2.576609], [1.930045, 2.63968, 3.481291], [1.931595, 0.123814, 4.155049], [3.830772, 1.730377, 14.33486], [5.759241, 3.431643, 13.162765], [1.913293, 0.905294, 12.478844], [3.837327, 2.602714, 11.629445], [3.836663, 0.050079, 10.699767], [1.915953, 1.753503, 9.883878], [3.835057, 3.460325, 9.060765], [3.845759, 0.913063, 8.129389], [5.761864, 2.603719, 7.304416], [1.916743, 0.124762, 6.57748], [3.843047, 1.805871, 5.373085], [7.668759, 7.812552, 15.556502], [7.66785, 5.263383, 16.210545], [5.742926, 6.987782, 17.131784], [5.746969, 4.431293, 18.018099], [7.667104, 6.121476, 18.793435], [3.823083, 3.5338, 19.675922], [3.847354, 6.044592, 0.885201], [5.776579, 7.753322, 1.655294], [5.775323, 5.184709, 2.550879], [3.904062, 6.92349, 3.412692], [3.90664, 4.331474, 4.162725], [5.753715, 6.032967, 14.337756], [7.684656, 7.736814, 13.158742], [3.836221, 5.201872, 12.490677], [5.758667, 6.899443, 11.63321], [5.759739, 4.348978, 10.707436], [3.831574, 6.050071, 9.896717], [5.759992, 7.767103, 9.074396], [5.761627, 5.203668, 8.159586], [7.639427, 6.928397, 7.358011], [3.89207, 4.343645, 6.577767], [5.768534, 6.107132, 5.375462], [1.901588, 3.518361, 15.55634], [1.900372, 0.965872, 16.210477], [7.668976, 2.688076, 17.128492], [7.667775, 0.135046, 18.020275], [1.89938, 1.824675, 18.796828], [5.744536, -0.756132, 19.699756], [5.776549, 1.753814, 0.883328], [7.703149, 3.444251, 1.671841], [7.689524, 0.895328, 2.577258], [5.774701, 2.594944, 3.47001], [5.775305, 0.062933, 4.166559], [7.676991, 1.729034, 14.337919], [1.915609, 3.430451, 13.160503], [5.758491, 0.903572, 12.485573], [7.680026, 2.602803, 11.629919], [7.682687, 0.050261, 10.698375], [5.759992, 1.757446, 9.894591], [7.685625, 3.460441, 9.061404], [7.677721, 0.913443, 8.129528], [1.917663, 2.638504, 7.290601], [5.761291, 0.075935, 6.57238], [7.694587, 1.806061, 5.372403], [3.822884, 7.817452, 15.557117], [3.82628, 5.265122, 16.210851], [1.905539, 6.985948, 17.131543], [1.900109, 4.432835, 18.021092], [3.823934, 6.127588, 18.805457], [7.666995, 3.544168, 19.694813], [7.705762, 6.044678, 0.884973], [1.931751, 7.733959, 1.705347], [1.931692, 5.150119, 2.555234], [7.645565, 6.923444, 3.413009], [7.644002, 4.33096, 4.163168], [1.908936, 6.032533, 14.34683], [3.834079, 7.735532, 13.160113], [7.679832, 5.2017, 12.492453], [1.914352, 6.907666, 11.620612], [1.915407, 4.341779, 10.722086], [7.688406, 6.050081, 9.897127], [1.916237, 7.751842, 9.030867], [1.916335, 5.169612, 8.150688], [3.884615, 6.928506, 7.358272], [7.630791, 4.343701, 6.578087], [1.924659, 6.11947, 5.365013]]}}, {"cell": "Σ5(210) tilt boundary with one Tl", "site": "in place of one Ir, 0.4 Å from site 4, 11 neighbours at 2.73–3.13 Å and the next at 3.39", "energy_from_the_grain_eV": -1.162, "k_mesh": [4, 4, 2], "energy_eV": -1050982.2034051828, "stress_GPa": [[2.544, 0.0215, -0.1339], [0.0215, 3.0209, -0.2347], [-0.1339, -0.2347, -2.502]], "total_site_moment_bohr_magnetons": 0.0, "start_made_by": "relaxation in the learned potential PET-OMat", "start_angstrom": {"symbols": ["Ir", "Ir", "Ir", "Ir", "Ir", "Ir", "Ir", "Ir", "Ir", "Ir", "Ir", "Ir", "Ir", "Ir", "Ir", "Ir", "Ir", "Ir", "Ir", "Ir", "Ir", "Ir", "Ir", "Ir", "Ir", "Ir", "Ir", "Ir", "Ir", "Ir", "Ir", "Ir", "Ir", "Ir", "Ir", "Ir", "Ir", "Ir", "Ir", "Ir", "Ir", "Ir", "Ir", "Ir", "Ir", "Tl", "Ir", "Ir", "Ir", "Ir", "Ir", "Ir", "Ir", "Ir", "Ir", "Ir", "Ir", "Ir", "Ir", "Ir", "Ir", "Ir", "Ir", "Ir", "Ir", "Ir", "Ir", "Ir", "Ir", "Ir", "Ir", "Ir", "Ir", "Ir", "Ir", "Ir", "Ir", "Ir", "Ir", "Ir", "Ir", "Ir", "Ir", "Ir", "Ir", "Ir", "Ir", "Ir"], "cell": [[7.6886, 0.0, 0.0], [0.0, 8.596116, 0.0], [1.890114, -0.787977, 19.69206]], "positions": [[5.749313, 3.452643, 15.572352], [5.747896, 0.917313, 16.227839], [3.825421, 2.669732, 17.175827], [3.834815, 0.064925, 18.056198], [5.748629, 1.768884, 18.816282], [9.591719, -0.806613, 19.707643], [1.935032, 1.692079, 0.927824], [3.857247, 3.383741, 1.699456], [3.856498, 0.839487, 2.611883], [1.934748, 2.556456, 3.525678], [1.933279, -0.003905, 4.174383], [3.973493, 1.819355, 14.228918], [5.75553, 3.531471, 13.131113], [1.911747, 0.960096, 12.440936], [3.830488, 2.674408, 11.591843], [3.827752, 0.115146, 10.672601], [1.912691, 1.825222, 9.846602], [3.838325, 3.529242, 9.025032], [3.836447, 0.967828, 8.104957], [5.759642, 2.668, 7.254588], [1.911799, 0.142659, 6.571765], [3.842535, 1.816101, 5.409629], [7.567875, 7.688056, 15.56307], [7.648613, 5.209014, 16.245049], [5.749098, 6.941579, 17.224115], [5.7487, 4.371921, 18.046768], [7.678243, 6.05552, 18.835116], [3.822838, 3.483527, 19.734784], [3.857669, 5.985298, 0.935546], [5.773909, 7.685765, 1.696619], [5.77556, 5.133683, 2.607362], [3.855211, 6.854719, 3.522122], [3.858009, 4.290878, 4.177296], [5.751873, 5.991447, 14.33705], [7.680315, 7.824023, 13.158315], [3.827192, 5.273092, 12.460426], [5.75604, 6.968223, 11.603405], [5.756249, 4.418465, 10.678748], [3.834301, 6.120028, 9.866155], [5.757338, 7.824732, 9.031184], [5.758682, 5.266783, 8.109806], [7.68158, 6.96332, 7.2611], [3.832907, 4.447087, 6.572283], [5.765182, 6.116213, 5.407031], [1.904076, 3.612259, 15.552271], [1.907318, 0.880111, 15.849198], [7.671777, 2.668435, 17.175495], [7.661028, 0.06448, 18.056907], [1.904039, 1.76588, 18.829933], [5.747489, -0.806048, 19.743746], [5.78049, 1.692381, 0.927934], [7.701326, 3.384854, 1.715112], [7.701026, 0.832436, 2.595925], [5.776365, 2.556538, 3.525706], [5.782901, -0.003123, 4.17456], [7.533835, 1.820087, 14.231054], [1.911622, 3.47815, 13.157623], [5.755425, 0.949986, 12.405965], [7.681328, 2.674258, 11.592119], [7.685589, 0.115355, 10.672757], [5.756578, 1.818928, 9.845489], [7.676053, 3.528364, 9.026779], [7.679964, 0.96779, 8.105714], [1.914159, 2.66737, 7.259835], [5.756868, 0.140836, 6.572347], [7.687506, 1.814736, 5.405816], [3.930669, 7.685039, 15.562963], [3.850698, 5.207793, 16.244735], [1.904511, 6.89637, 17.148539], [1.903637, 4.349675, 18.072419], [3.818674, 6.055449, 18.834574], [7.672333, 3.48362, 19.734826], [7.701926, 5.98971, 0.950762], [1.940556, 7.685679, 1.696388], [1.937698, 5.133324, 2.606804], [7.699833, 6.857062, 3.522052], [7.702762, 4.294018, 4.172442], [1.907077, 6.06962, 14.354713], [3.831722, 7.823934, 13.15803], [7.683223, 5.273337, 12.460424], [1.911689, 6.978493, 11.604943], [1.912509, 4.414503, 10.689501], [7.679267, 6.119877, 9.866208], [1.91297, 7.819914, 9.024376], [1.913405, 5.261255, 8.120005], [3.836406, 6.964016, 7.261462], [7.680076, 4.445797, 6.570412], [1.920007, 6.115755, 5.410155]]}, "relaxed_by_dft_angstrom": {"symbols": ["Ir", "Ir", "Ir", "Ir", "Ir", "Ir", "Ir", "Ir", "Ir", "Ir", "Ir", "Ir", "Ir", "Ir", "Ir", "Ir", "Ir", "Ir", "Ir", "Ir", "Ir", "Ir", "Ir", "Ir", "Ir", "Ir", "Ir", "Ir", "Ir", "Ir", "Ir", "Ir", "Ir", "Ir", "Ir", "Ir", "Ir", "Ir", "Ir", "Ir", "Ir", "Ir", "Ir", "Ir", "Ir", "Tl", "Ir", "Ir", "Ir", "Ir", "Ir", "Ir", "Ir", "Ir", "Ir", "Ir", "Ir", "Ir", "Ir", "Ir", "Ir", "Ir", "Ir", "Ir", "Ir", "Ir", "Ir", "Ir", "Ir", "Ir", "Ir", "Ir", "Ir", "Ir", "Ir", "Ir", "Ir", "Ir", "Ir", "Ir", "Ir", "Ir", "Ir", "Ir", "Ir", "Ir", "Ir", "Ir"], "cell": [[7.6886, 0.0, 0.0], [0.0, 8.596116, 0.0], [1.890114, -0.787977, 19.69206]], "positions": [[5.748375, 3.446704, 15.575683], [5.748372, 0.91026, 16.228762], [3.824903, 2.649065, 17.168496], [3.833069, 0.059219, 18.053537], [5.746463, 1.765511, 18.823133], [9.590674, -0.812236, 19.709481], [1.930635, 1.687399, 0.922081], [3.855438, 3.375702, 1.695853], [3.854224, 0.837163, 2.609161], [1.932678, 2.552728, 3.525716], [1.933265, -0.0117, 4.175949], [3.983204, 1.822497, 14.237387], [5.757099, 3.534641, 13.126148], [1.912886, 0.974718, 12.433736], [3.8341, 2.681668, 11.593359], [3.83075, 0.121951, 10.67189], [1.915212, 1.833624, 9.846536], [3.839599, 3.535998, 9.024515], [3.838948, 0.977282, 8.100555], [5.760663, 2.674607, 7.255924], [1.912932, 0.152861, 6.571992], [3.84579, 1.818101, 5.41196], [7.565316, 7.669603, 15.56385], [7.653368, 5.199579, 16.239157], [5.747893, 6.928251, 17.221054], [5.747035, 4.37092, 18.043618], [7.675717, 6.044348, 18.834532], [3.823281, 3.477649, 19.734366], [3.855827, 5.977823, 0.93841], [5.772509, 7.680724, 1.694091], [5.774832, 5.130343, 2.608811], [3.853417, 6.849391, 3.526929], [3.855987, 4.285204, 4.179185], [5.752271, 5.98072, 14.358987], [7.69018, 7.831684, 13.159102], [3.826541, 5.277599, 12.464192], [5.757331, 6.97678, 11.607311], [5.758306, 4.431058, 10.677592], [3.837092, 6.127992, 9.867036], [5.758682, 7.831311, 9.027859], [5.760475, 5.275485, 8.108589], [7.685211, 6.969631, 7.261843], [3.837033, 4.452199, 6.572566], [5.766146, 6.122678, 5.410949], [1.901785, 3.610053, 15.55185], [1.907508, 0.879545, 15.824804], [7.670124, 2.648403, 17.168495], [7.660287, 0.05925, 18.054352], [1.902326, 1.755791, 18.827089], [5.745646, -0.814194, 19.741972], [5.780674, 1.686763, 0.921906], [7.69933, 3.382082, 1.720024], [7.699536, 0.827504, 2.595242], [5.774057, 2.553938, 3.526068], [5.779004, -0.00821, 4.175436], [7.525203, 1.823906, 14.241969], [1.913212, 3.494568, 13.157872], [5.75685, 0.958066, 12.41509], [7.680238, 2.681178, 11.59303], [7.686015, 0.122552, 10.672468], [5.757661, 1.825485, 9.849106], [7.678388, 3.534274, 9.026999], [7.681093, 0.977969, 8.104252], [1.91634, 2.673662, 7.261009], [5.761092, 0.146882, 6.573304], [7.686302, 1.821239, 5.414651], [3.932025, 7.667067, 15.563867], [3.842233, 5.198258, 16.238015], [1.903287, 6.896392, 17.155877], [1.902605, 4.339747, 18.069992], [3.818239, 6.044392, 18.834229], [7.668838, 3.477179, 19.734582], [7.700011, 5.982382, 0.948408], [1.938304, 7.681133, 1.694129], [1.934624, 5.130123, 2.608866], [7.696878, 6.851416, 3.522032], [7.701295, 4.286974, 4.176253], [1.908614, 6.086203, 14.349027], [3.825605, 7.831429, 13.158645], [7.687192, 5.277982, 12.464583], [1.913078, 6.988319, 11.59926], [1.914241, 4.42308, 10.685486], [7.679726, 6.127828, 9.868022], [1.914845, 7.824557, 9.024616], [1.915056, 5.270157, 8.115086], [3.835972, 6.968446, 7.261685], [7.680639, 4.453752, 6.57175], [1.921129, 6.119688, 5.412437]]}}, {"cell": "Σ5(210) tilt boundary with one Tl", "site": "in place of one Ir, 0.4 Å from site 5, 12 neighbours at 2.72–3.36 Å and the next at 3.63", "energy_from_the_grain_eV": -1.014, "k_mesh": [4, 4, 2], "energy_eV": -1050982.0574814696, "stress_GPa": [[2.6733, -0.0017, -0.1413], [-0.0017, 3.0457, -0.5071], [-0.1413, -0.5071, -2.4407]], "total_site_moment_bohr_magnetons": 0.0, "start_made_by": "relaxation in the learned potential PET-OMat", "start_angstrom": {"symbols": ["Ir", "Ir", "Ir", "Ir", "Ir", "Ir", "Ir", "Ir", "Ir", "Ir", "Ir", "Ir", "Ir", "Ir", "Ir", "Ir", "Ir", "Ir", "Ir", "Ir", "Ir", "Ir", "Ir", "Ir", "Ir", "Ir", "Ir", "Ir", "Ir", "Ir", "Ir", "Ir", "Ir", "Ir", "Ir", "Ir", "Ir", "Ir", "Ir", "Ir", "Ir", "Ir", "Ir", "Ir", "Ir", "Ir", "Ir", "Ir", "Ir", "Ir", "Ir", "Ir", "Ir", "Ir", "Ir", "Ir", "Ir", "Ir", "Ir", "Ir", "Ir", "Ir", "Ir", "Tl", "Ir", "Ir", "Ir", "Ir", "Ir", "Ir", "Ir", "Ir", "Ir", "Ir", "Ir", "Ir", "Ir", "Ir", "Ir", "Ir", "Ir", "Ir", "Ir", "Ir", "Ir", "Ir", "Ir", "Ir"], "cell": [[7.6886, 0.0, 0.0], [0.0, 8.596116, 0.0], [1.890114, -0.787977, 19.69206]], "positions": [[5.745827, 3.463705, 15.566867], [5.747988, 0.922169, 16.221991], [3.823935, 2.636955, 17.133373], [3.823749, 0.076177, 18.032595], [5.745542, 1.770249, 18.805676], [9.586776, -0.81537, 19.703303], [1.932322, 1.683401, 0.898274], [3.848033, 3.384685, 1.675212], [3.850586, 0.829317, 2.577775], [1.931364, 2.557092, 3.487926], [1.932492, 0.015191, 4.16683], [3.827194, 1.744121, 14.377074], [5.75884, 3.499974, 13.17047], [1.91414, 0.971707, 12.502903], [3.83445, 2.675953, 11.617387], [3.834272, 0.133825, 10.70976], [1.914851, 1.825388, 9.894871], [3.846841, 3.544185, 9.055541], [3.829919, 0.955882, 8.143517], [5.760713, 2.674621, 7.279087], [1.914701, -0.006691, 6.567124], [3.975278, 1.703752, 5.25295], [7.6663, 7.759207, 15.566094], [7.669987, 5.219146, 16.218611], [5.746918, 6.931052, 17.133883], [5.746131, 4.376129, 18.033282], [7.668194, 6.06653, 18.809327], [3.822805, 3.488852, 19.701293], [3.85382, 5.985441, 0.916714], [5.776686, 7.677558, 1.682162], [5.776078, 5.127242, 2.585491], [3.849488, 6.837587, 3.506137], [3.853866, 4.269307, 4.177176], [5.750702, 6.042025, 14.37243], [7.679263, 7.813196, 13.169595], [3.844558, 5.264969, 12.472536], [5.758766, 6.980422, 11.630832], [5.759396, 4.427237, 10.721152], [3.832471, 6.139076, 9.894675], [5.760524, 7.837908, 9.053221], [5.762029, 5.275005, 8.195083], [7.661291, 6.985918, 7.303628], [3.933764, 4.528688, 6.575811], [5.766183, 6.170631, 5.400598], [1.900938, 3.462056, 15.561019], [1.902857, 0.921827, 16.224748], [7.66907, 2.638492, 17.135239], [7.668057, 0.076113, 18.030319], [1.901307, 1.770179, 18.805654], [5.747246, -0.815499, 19.702815], [5.776711, 1.68924, 0.897529], [7.705236, 3.384381, 1.675443], [7.700848, 0.828986, 2.578816], [5.77559, 2.572256, 3.451358], [5.77493, -0.029417, 4.147659], [7.674972, 1.743556, 14.376224], [1.915356, 3.518942, 13.159898], [5.758052, 0.969173, 12.47445], [7.683269, 2.675794, 11.618399], [7.68534, 0.133938, 10.709997], [5.760032, 1.830284, 9.871926], [7.672016, 3.544361, 9.057165], [7.692885, 0.957516, 8.143399], [1.922492, 2.722549, 6.844373], [5.761791, 0.156185, 6.588794], [7.563509, 1.701529, 5.258882], [3.824833, 7.75869, 15.567886], [3.825242, 5.219763, 16.222351], [1.901825, 6.93113, 17.13224], [1.901517, 4.375293, 18.030307], [3.823076, 6.069335, 18.815559], [7.667131, 3.485817, 19.706915], [7.699735, 5.984982, 0.915888], [1.931961, 7.677978, 1.689555], [1.931629, 5.11857, 2.589632], [7.699528, 6.836831, 3.506605], [7.699677, 4.268666, 4.177622], [1.907141, 6.043349, 14.368023], [3.839316, 7.813944, 13.170148], [7.671676, 5.264538, 12.473043], [1.914699, 6.967699, 11.649909], [1.915329, 4.417719, 10.679156], [7.68744, 6.139135, 9.895394], [1.915272, 7.854447, 9.073348], [1.917193, 5.309219, 8.127562], [3.861765, 6.98774, 7.303365], [7.590275, 4.525071, 6.575099], [1.92307, 6.094168, 5.391771]]}, "relaxed_by_dft_angstrom": {"symbols": ["Ir", "Ir", "Ir", "Ir", "Ir", "Ir", "Ir", "Ir", "Ir", "Ir", "Ir", "Ir", "Ir", "Ir", "Ir", "Ir", "Ir", "Ir", "Ir", "Ir", "Ir", "Ir", "Ir", "Ir", "Ir", "Ir", "Ir", "Ir", "Ir", "Ir", "Ir", "Ir", "Ir", "Ir", "Ir", "Ir", "Ir", "Ir", "Ir", "Ir", "Ir", "Ir", "Ir", "Ir", "Ir", "Ir", "Ir", "Ir", "Ir", "Ir", "Ir", "Ir", "Ir", "Ir", "Ir", "Ir", "Ir", "Ir", "Ir", "Ir", "Ir", "Ir", "Ir", "Tl", "Ir", "Ir", "Ir", "Ir", "Ir", "Ir", "Ir", "Ir", "Ir", "Ir", "Ir", "Ir", "Ir", "Ir", "Ir", "Ir", "Ir", "Ir", "Ir", "Ir", "Ir", "Ir", "Ir", "Ir"], "cell": [[7.6886, 0.0, 0.0], [0.0, 8.596116, 0.0], [1.890114, -0.787977, 19.69206]], "positions": [[5.744954, 3.464159, 15.567669], [5.748536, 0.922823, 16.22068], [3.824365, 2.636081, 17.132637], [3.821992, 0.075566, 18.034918], [5.743329, 1.769827, 18.80595], [9.586684, -0.811799, 19.703679], [1.931233, 1.688682, 0.901501], [3.848985, 3.392536, 1.677497], [3.850765, 0.833862, 2.58108], [1.929621, 2.556716, 3.486815], [1.930653, 0.018952, 4.168292], [3.82616, 1.743456, 14.386132], [5.760737, 3.497231, 13.168116], [1.914684, 0.966784, 12.510078], [3.829669, 2.672596, 11.613606], [3.83478, 0.132087, 10.708841], [1.916745, 1.823519, 9.892406], [3.852705, 3.536575, 9.055432], [3.833111, 0.961774, 8.136314], [5.763216, 2.669357, 7.278012], [1.916526, -0.02261, 6.569072], [3.977227, 1.703619, 5.247148], [7.664638, 7.758341, 15.567658], [7.668819, 5.218335, 16.22164], [5.745122, 6.932603, 17.134361], [5.743452, 4.376861, 18.036107], [7.666686, 6.06804, 18.80964], [3.821748, 3.491001, 19.704669], [3.853532, 5.989498, 0.917126], [5.775337, 7.680151, 1.683678], [5.774598, 5.131989, 2.592723], [3.847573, 6.847453, 3.51035], [3.846829, 4.279997, 4.177471], [5.750334, 6.037409, 14.38075], [7.679075, 7.808002, 13.171423], [3.84585, 5.260122, 12.467217], [5.760237, 6.9756, 11.632284], [5.760622, 4.426414, 10.715717], [3.834699, 6.138995, 9.890337], [5.761717, 7.82646, 9.05495], [5.763493, 5.279105, 8.185852], [7.666658, 6.981475, 7.29501], [3.929605, 4.52263, 6.576142], [5.767351, 6.176043, 5.404004], [1.899845, 3.460968, 15.565514], [1.899728, 0.921873, 16.223799], [7.66629, 2.639775, 17.135434], [7.667275, 0.076461, 18.033006], [1.900714, 1.77131, 18.806006], [5.74543, -0.812277, 19.70323], [5.775148, 1.695687, 0.899567], [7.701293, 3.391658, 1.677224], [7.698114, 0.833377, 2.581522], [5.774041, 2.577647, 3.46314], [5.773831, -0.007132, 4.144886], [7.676497, 1.743486, 14.380369], [1.917312, 3.516781, 13.163059], [5.759342, 0.971181, 12.464749], [7.690272, 2.673083, 11.613928], [7.686998, 0.132549, 10.70882], [5.761098, 1.822671, 9.877423], [7.669729, 3.536376, 9.055634], [7.692768, 0.963356, 8.135374], [1.922891, 2.708171, 6.841804], [5.763429, 0.139741, 6.593068], [7.56382, 1.70119, 5.251889], [3.824188, 7.761533, 15.568983], [3.823749, 5.218962, 16.224167], [1.901044, 6.931607, 17.130489], [1.901432, 4.376821, 18.033059], [3.821819, 6.070998, 18.815508], [7.666184, 3.490015, 19.704736], [7.697098, 5.988781, 0.91627], [1.930478, 7.683953, 1.69086], [1.930296, 5.122966, 2.588835], [7.699239, 6.847467, 3.509606], [7.703368, 4.280123, 4.177845], [1.908004, 6.044898, 14.375483], [3.843362, 7.807344, 13.171053], [7.672571, 5.260523, 12.468195], [1.915534, 6.967772, 11.643747], [1.916708, 4.417447, 10.679209], [7.68807, 6.138692, 9.89119], [1.917304, 7.854905, 9.074164], [1.918504, 5.305829, 8.131495], [3.858614, 6.982386, 7.292952], [7.597905, 4.520277, 6.575804], [1.924878, 6.07639, 5.377639]]}}, {"cell": "clean Σ9(221) tilt boundary", "k_mesh": [4, 4, 2], "energy_eV": -1147066.0286513057, "stress_GPa": [[1.8334, -0.0, -0.0], [-0.0, 0.2645, -0.0], [-0.0, -0.0, -0.5815]], "total_site_moment_bohr_magnetons": 0.0, "start_made_by": "relaxation in the learned potential PET-OMat", "start_angstrom": {"symbols": ["Ir", "Ir", "Ir", "Ir", "Ir", "Ir", "Ir", "Ir", "Ir", "Ir", "Ir", "Ir", "Ir", "Ir", "Ir", "Ir", "Ir", "Ir", "Ir", "Ir", "Ir", "Ir", "Ir", "Ir", "Ir", "Ir", "Ir", "Ir", "Ir", "Ir", "Ir", "Ir", "Ir", "Ir", "Ir", "Ir", "Ir", "Ir", "Ir", "Ir", "Ir", "Ir", "Ir", "Ir", "Ir", "Ir", "Ir", "Ir", "Ir", "Ir", "Ir", "Ir", "Ir", "Ir", "Ir", "Ir", "Ir", "Ir", "Ir", "Ir", "Ir", "Ir", "Ir", "Ir", "Ir", "Ir", "Ir", "Ir", "Ir", "Ir", "Ir", "Ir", "Ir", "Ir", "Ir", "Ir", "Ir", "Ir", "Ir", "Ir", "Ir", "Ir", "Ir", "Ir", "Ir", "Ir", "Ir", "Ir", "Ir", "Ir", "Ir", "Ir", "Ir", "Ir", "Ir", "Ir"], "cell": [[8.154992, 0.0, -0.0], [-0.0, 8.154992, -0.0], [0.0, 0.0, 21.099792]], "positions": [[0.678684, 7.547526, 16.382604], [2.037849, 1.568102, 17.001145], [0.678684, 3.905621, 17.550378], [2.037849, 6.122814, 18.220064], [0.678684, 0.233562, 18.90288], [2.037849, 2.520916, 19.515899], [0.678684, 4.768518, 20.141892], [2.037849, 7.015633, 20.797578], [0.678684, 1.164961, 0.329285], [2.037849, 3.412075, 0.98497], [0.678684, 5.659678, 1.610963], [2.037849, 7.947032, 2.223982], [0.678684, 2.05778, 2.906798], [2.037849, 4.274973, 3.576485], [0.678684, 6.612492, 4.125717], [2.037849, 0.633068, 4.744258], [2.037849, 3.47003, 15.294155], [0.678684, 5.645598, 14.675613], [2.037849, 7.983117, 14.126381], [0.678684, 2.045318, 13.456694], [2.037849, 4.311058, 12.773879], [0.678684, 6.598411, 12.160859], [2.037849, 0.691023, 11.534866], [0.678684, 2.938137, 10.879181], [2.037849, 5.242457, 10.247682], [0.678684, 7.489571, 9.591996], [2.037849, 1.582182, 8.966003], [0.678684, 3.869536, 8.352984], [2.037849, 6.135276, 7.670168], [0.678684, 0.197477, 7.000481], [2.037849, 2.534996, 6.451249], [0.678684, 4.710563, 5.832708], [3.397014, 7.547526, 16.382604], [4.75618, 1.568102, 17.001145], [3.397014, 3.905621, 17.550378], [4.75618, 6.122814, 18.220064], [3.397014, 0.233562, 18.90288], [4.75618, 2.520916, 19.515899], [3.397014, 4.768518, 20.141892], [4.75618, 7.015633, 20.797578], [3.397014, 1.164961, 0.329285], [4.75618, 3.412075, 0.98497], [3.397014, 5.659678, 1.610963], [4.75618, 7.947032, 2.223982], [3.397014, 2.05778, 2.906798], [4.75618, 4.274973, 3.576485], [3.397014, 6.612492, 4.125717], [4.75618, 0.633068, 4.744258], [4.75618, 3.47003, 15.294155], [3.397014, 5.645598, 14.675613], [4.75618, 7.983117, 14.126381], [3.397014, 2.045318, 13.456694], [4.75618, 4.311058, 12.773879], [3.397014, 6.598411, 12.160859], [4.75618, 0.691023, 11.534866], [3.397014, 2.938137, 10.879181], [4.75618, 5.242457, 10.247682], [3.397014, 7.489571, 9.591996], [4.75618, 1.582182, 8.966003], [3.397014, 3.869536, 8.352984], [4.75618, 6.135276, 7.670168], [3.397014, 0.197477, 7.000481], [4.75618, 2.534996, 6.451249], [3.397014, 4.710563, 5.832708], [6.115345, 7.547526, 16.382604], [7.47451, 1.568102, 17.001145], [6.115345, 3.905621, 17.550378], [7.47451, 6.122814, 18.220064], [6.115345, 0.233562, 18.90288], [7.47451, 2.520916, 19.515899], [6.115345, 4.768518, 20.141892], [7.47451, 7.015633, 20.797578], [6.115345, 1.164961, 0.329285], [7.47451, 3.412075, 0.98497], [6.115345, 5.659678, 1.610963], [7.47451, 7.947032, 2.223982], [6.115345, 2.05778, 2.906798], [7.47451, 4.274973, 3.576485], [6.115345, 6.612492, 4.125717], [7.47451, 0.633068, 4.744258], [7.47451, 3.47003, 15.294155], [6.115345, 5.645598, 14.675613], [7.47451, 7.983117, 14.126381], [6.115345, 2.045318, 13.456694], [7.47451, 4.311058, 12.773879], [6.115345, 6.598411, 12.160859], [7.47451, 0.691023, 11.534866], [6.115345, 2.938137, 10.879181], [7.47451, 5.242457, 10.247682], [6.115345, 7.489571, 9.591996], [7.47451, 1.582182, 8.966003], [6.115345, 3.869536, 8.352984], [7.47451, 6.135276, 7.670168], [6.115345, 0.197477, 7.000481], [7.47451, 2.534996, 6.451249], [6.115345, 4.710563, 5.832708]]}, "relaxed_by_dft_angstrom": {"symbols": ["Ir", "Ir", "Ir", "Ir", "Ir", "Ir", "Ir", "Ir", "Ir", "Ir", "Ir", "Ir", "Ir", "Ir", "Ir", "Ir", "Ir", "Ir", "Ir", "Ir", "Ir", "Ir", "Ir", "Ir", "Ir", "Ir", "Ir", "Ir", "Ir", "Ir", "Ir", "Ir", "Ir", "Ir", "Ir", "Ir", "Ir", "Ir", "Ir", "Ir", "Ir", "Ir", "Ir", "Ir", "Ir", "Ir", "Ir", "Ir", "Ir", "Ir", "Ir", "Ir", "Ir", "Ir", "Ir", "Ir", "Ir", "Ir", "Ir", "Ir", "Ir", "Ir", "Ir", "Ir", "Ir", "Ir", "Ir", "Ir", "Ir", "Ir", "Ir", "Ir", "Ir", "Ir", "Ir", "Ir", "Ir", "Ir", "Ir", "Ir", "Ir", "Ir", "Ir", "Ir", "Ir", "Ir", "Ir", "Ir", "Ir", "Ir", "Ir", "Ir", "Ir", "Ir", "Ir", "Ir"], "cell": [[8.154992, 0.0, 0.0], [0.0, 8.154992, 0.0], [0.0, 0.0, 21.099792]], "positions": [[0.678684, 7.545888, 16.38492], [2.037849, 1.570684, 17.001406], [0.678684, 3.912919, 17.555837], [2.037849, 6.133328, 18.237597], [0.678684, 0.245421, 18.905398], [2.037849, 2.519576, 19.513213], [0.678684, 4.77002, 20.144828], [2.037849, 7.016906, 20.796733], [0.678684, 1.163688, 0.330129], [2.037849, 3.410573, 0.982035], [0.678684, 5.661018, 1.613649], [2.037849, 7.935173, 2.221464], [0.678684, 2.047265, 2.889265], [2.037849, 4.267675, 3.571025], [0.678684, 6.609909, 4.125457], [2.037849, 0.634706, 4.741943], [2.037849, 3.468392, 15.291839], [0.678684, 5.64818, 14.675353], [2.037849, 7.990415, 14.120921], [0.678684, 2.055832, 13.439161], [2.037849, 4.322917, 12.77136], [0.678684, 6.597072, 12.163545], [2.037849, 0.692524, 11.531931], [0.678684, 2.93941, 10.880025], [2.037849, 5.241184, 10.246837], [0.678684, 7.488069, 9.594932], [2.037849, 1.583522, 8.963317], [0.678684, 3.857677, 8.355502], [2.037849, 6.124761, 7.687701], [0.678684, 0.190179, 7.005941], [2.037849, 2.532413, 6.45151], [0.678684, 4.712202, 5.835024], [3.397014, 7.545888, 16.38492], [4.75618, 1.570684, 17.001406], [3.397014, 3.912919, 17.555837], [4.75618, 6.133328, 18.237597], [3.397014, 0.245421, 18.905398], [4.75618, 2.519576, 19.513213], [3.397014, 4.77002, 20.144828], [4.75618, 7.016906, 20.796733], [3.397014, 1.163688, 0.330129], [4.75618, 3.410573, 0.982035], [3.397014, 5.661018, 1.613649], [4.75618, 7.935173, 2.221464], [3.397014, 2.047265, 2.889265], [4.75618, 4.267675, 3.571025], [3.397014, 6.609909, 4.125457], [4.75618, 0.634706, 4.741943], [4.75618, 3.468392, 15.291839], [3.397014, 5.64818, 14.675353], [4.75618, 7.990415, 14.120921], [3.397014, 2.055832, 13.439161], [4.75618, 4.322917, 12.77136], [3.397014, 6.597072, 12.163545], [4.75618, 0.692524, 11.531931], [3.397014, 2.93941, 10.880025], [4.75618, 5.241184, 10.246837], [3.397014, 7.488069, 9.594932], [4.75618, 1.583522, 8.963317], [3.397014, 3.857677, 8.355502], [4.75618, 6.124761, 7.687701], [3.397014, 0.190179, 7.005941], [4.75618, 2.532413, 6.45151], [3.397014, 4.712202, 5.835024], [6.115345, 7.545888, 16.38492], [7.47451, 1.570684, 17.001406], [6.115345, 3.912919, 17.555837], [7.47451, 6.133328, 18.237597], [6.115345, 0.245421, 18.905398], [7.47451, 2.519576, 19.513213], [6.115345, 4.77002, 20.144828], [7.47451, 7.016906, 20.796733], [6.115345, 1.163688, 0.330129], [7.47451, 3.410573, 0.982035], [6.115345, 5.661018, 1.613649], [7.47451, 7.935173, 2.221464], [6.115345, 2.047265, 2.889265], [7.47451, 4.267675, 3.571025], [6.115345, 6.609909, 4.125457], [7.47451, 0.634706, 4.741943], [7.47451, 3.468392, 15.291839], [6.115345, 5.64818, 14.675353], [7.47451, 7.990415, 14.120921], [6.115345, 2.055832, 13.439161], [7.47451, 4.322917, 12.77136], [6.115345, 6.597072, 12.163545], [7.47451, 0.692524, 11.531931], [6.115345, 2.93941, 10.880025], [7.47451, 5.241184, 10.246837], [6.115345, 7.488069, 9.594932], [7.47451, 1.583522, 8.963317], [6.115345, 3.857677, 8.355502], [7.47451, 6.124761, 7.687701], [6.115345, 0.190179, 7.005941], [7.47451, 2.532413, 6.45151], [6.115345, 4.712202, 5.835024]]}}, {"cell": "Σ9(221) tilt boundary with one Tl", "site": "in place of one Ir, 0.3 Å from site 2, with like sites only 2.72 Å apart, 11 neighbours at 2.59–3.11 Å and the next at 3.61", "energy_from_the_grain_eV": -0.78, "k_mesh": [4, 4, 2], "energy_eV": -1146574.3449133039, "stress_GPa": [[0.6286, -0.0, -0.0], [-0.0, -1.5686, -0.6134], [-0.0, -0.6134, -2.3395]], "total_site_moment_bohr_magnetons": 0.0, "start_made_by": "relaxation in the learned potential PET-OMat", "start_angstrom": {"symbols": ["Ir", "Ir", "Ir", "Ir", "Ir", "Ir", "Ir", "Ir", "Ir", "Ir", "Ir", "Ir", "Ir", "Ir", "Ir", "Ir", "Ir", "Ir", "Ir", "Ir", "Ir", "Ir", "Ir", "Ir", "Ir", "Ir", "Ir", "Ir", "Ir", "Ir", "Ir", "Ir", "Ir", "Ir", "Ir", "Ir", "Ir", "Ir", "Ir", "Ir", "Ir", "Ir", "Ir", "Ir", "Ir", "Ir", "Ir", "Ir", "Ir", "Ir", "Ir", "Ir", "Ir", "Ir", "Ir", "Ir", "Ir", "Ir", "Ir", "Ir", "Ir", "Ir", "Ir", "Ir", "Ir", "Ir", "Ir", "Ir", "Ir", "Ir", "Ir", "Ir", "Ir", "Ir", "Ir", "Ir", "Ir", "Ir", "Ir", "Ir", "Ir", "Tl", "Ir", "Ir", "Ir", "Ir", "Ir", "Ir", "Ir", "Ir", "Ir", "Ir", "Ir", "Ir", "Ir", "Ir"], "cell": [[8.154992, 0.0, 0.0], [0.0, 8.154992, 0.0], [0.0, 0.0, 21.099792]], "positions": [[0.676158, 7.604363, 16.38141], [2.038793, 1.609572, 17.052496], [0.678793, 3.982371, 17.52292], [2.038793, 6.181279, 18.246053], [0.685167, 0.272705, 18.93714], [2.038793, 2.569412, 19.530501], [0.675885, 4.816878, 20.1479], [2.038793, 7.047612, 20.817786], [0.683175, 1.201161, 0.348506], [2.038793, 3.452714, 0.987741], [0.679435, 5.694736, 1.628591], [2.038793, 7.962034, 2.235599], [0.681051, 2.079549, 2.898361], [2.038793, 4.29801, 3.569141], [0.679331, 6.631353, 4.147587], [2.038793, 0.65832, 4.739036], [2.038793, 3.411, 15.271409], [0.726352, 5.618498, 14.688384], [2.038793, 7.936108, 14.097749], [0.683864, 2.0176, 13.40153], [2.038793, 4.268778, 12.755664], [0.668976, 6.559537, 12.167691], [2.038793, 0.645165, 11.506704], [0.680506, 2.906415, 10.854221], [2.038793, 5.214312, 10.240556], [0.678406, 7.458478, 9.578575], [2.038793, 1.565363, 8.9665], [0.678939, 3.839457, 8.344534], [2.038793, 6.103418, 7.682931], [0.682391, 0.16144, 6.988265], [2.038793, 2.517742, 6.45929], [0.681313, 4.693944, 5.82853], [3.401428, 7.604363, 16.38141], [4.730151, 1.628712, 17.105702], [3.398793, 3.982371, 17.52292], [4.762277, 6.186543, 18.240024], [3.392419, 0.272705, 18.93714], [4.75099, 2.568531, 19.552607], [3.401701, 4.816878, 20.1479], [4.757563, 7.050697, 20.817448], [3.394411, 1.201161, 0.348506], [4.755365, 3.450879, 0.999223], [3.398151, 5.694736, 1.628591], [4.756957, 7.964848, 2.232752], [3.396535, 2.079549, 2.898361], [4.756932, 4.297971, 3.574302], [3.398255, 6.631353, 4.147587], [4.75792, 0.658205, 4.7395], [4.705081, 3.307019, 15.268359], [3.351234, 5.618498, 14.688384], [4.727915, 7.984703, 14.094651], [3.393722, 2.0176, 13.40153], [4.745302, 4.287872, 12.730083], [3.40861, 6.559537, 12.167691], [4.756563, 0.653581, 11.509564], [3.39708, 2.906415, 10.854221], [4.758578, 5.219625, 10.235616], [3.39918, 7.458478, 9.578575], [4.757239, 1.558934, 8.946215], [3.398648, 3.839457, 8.344534], [4.755243, 6.099764, 7.679344], [3.395195, 0.16144, 6.988265], [4.757169, 2.523126, 6.454214], [3.396274, 4.693944, 5.82853], [6.116289, 7.751857, 16.392894], [7.502427, 1.628712, 17.105702], [6.116289, 3.923328, 17.591859], [7.470301, 6.186543, 18.240024], [6.116289, 0.287871, 18.951845], [7.481589, 2.568531, 19.552607], [6.116289, 4.816338, 20.156423], [7.475015, 7.050697, 20.817448], [6.116289, 1.204327, 0.355006], [7.477213, 3.450879, 0.999223], [6.116289, 5.694781, 1.628664], [7.475621, 7.964848, 2.232752], [6.116289, 2.07986, 2.902217], [7.475646, 4.297971, 3.574302], [6.116289, 6.631281, 4.148503], [7.474658, 0.658205, 4.7395], [7.527497, 3.307019, 15.268359], [6.116289, 5.579966, 14.992763], [7.504663, 7.984703, 14.094651], [6.116289, 2.032509, 13.421656], [7.487276, 4.287872, 12.730083], [6.116289, 6.565198, 12.141689], [7.476016, 0.653581, 11.509564], [6.116289, 2.909326, 10.879131], [7.474, 5.219625, 10.235616], [6.116289, 7.468906, 9.565898], [7.475339, 1.558934, 8.946215], [6.116289, 3.836228, 8.351316], [7.477335, 6.099764, 7.679344], [6.116289, 0.165598, 7.000767], [7.475409, 2.523126, 6.454214], [6.116289, 4.695353, 5.830907]]}, "relaxed_by_dft_angstrom": {"symbols": ["Ir", "Ir", "Ir", "Ir", "Ir", "Ir", "Ir", "Ir", "Ir", "Ir", "Ir", "Ir", "Ir", "Ir", "Ir", "Ir", "Ir", "Ir", "Ir", "Ir", "Ir", "Ir", "Ir", "Ir", "Ir", "Ir", "Ir", "Ir", "Ir", "Ir", "Ir", "Ir", "Ir", "Ir", "Ir", "Ir", "Ir", "Ir", "Ir", "Ir", "Ir", "Ir", "Ir", "Ir", "Ir", "Ir", "Ir", "Ir", "Ir", "Ir", "Ir", "Ir", "Ir", "Ir", "Ir", "Ir", "Ir", "Ir", "Ir", "Ir", "Ir", "Ir", "Ir", "Ir", "Ir", "Ir", "Ir", "Ir", "Ir", "Ir", "Ir", "Ir", "Ir", "Ir", "Ir", "Ir", "Ir", "Ir", "Ir", "Ir", "Ir", "Tl", "Ir", "Ir", "Ir", "Ir", "Ir", "Ir", "Ir", "Ir", "Ir", "Ir", "Ir", "Ir", "Ir", "Ir"], "cell": [[8.154992, 0.0, 0.0], [0.0, 8.154992, 0.0], [0.0, 0.0, 21.099792]], "positions": [[0.682226, 7.600312, 16.387062], [2.038793, 1.603794, 17.045959], [0.67939, 3.974086, 17.534423], [2.038793, 6.175802, 18.246716], [0.685079, 0.273934, 18.940971], [2.038793, 2.56781, 19.52994], [0.676365, 4.814866, 20.152828], [2.038793, 7.044856, 20.816149], [0.683493, 1.199863, 0.348263], [2.038793, 3.448984, 0.990829], [0.679719, 5.694143, 1.629707], [2.038793, 7.965281, 2.235119], [0.679925, 2.081549, 2.901409], [2.038793, 4.30085, 3.568929], [0.679883, 6.631803, 4.145897], [2.038793, 0.657793, 4.738669], [2.038793, 3.419478, 15.276886], [0.734494, 5.628624, 14.675974], [2.038793, 7.94035, 14.105831], [0.675478, 2.020168, 13.404802], [2.038793, 4.260371, 12.755562], [0.66793, 6.560876, 12.162768], [2.038793, 0.646349, 11.514788], [0.683478, 2.906078, 10.85357], [2.038793, 5.218362, 10.239426], [0.676868, 7.46114, 9.581624], [2.038793, 1.562937, 8.963448], [0.680495, 3.840869, 8.345696], [2.038793, 6.105455, 7.683882], [0.683829, 0.160686, 6.984647], [2.038793, 2.519302, 6.455068], [0.680565, 4.695391, 5.828384], [3.39536, 7.600312, 16.387062], [4.729276, 1.621596, 17.087536], [3.398196, 3.974086, 17.534423], [4.75983, 6.179586, 18.239631], [3.392507, 0.273934, 18.940971], [4.750826, 2.565289, 19.552179], [3.401221, 4.814866, 20.152828], [4.759534, 7.051144, 20.816941], [3.394093, 1.199863, 0.348263], [4.756262, 3.448968, 0.998862], [3.397867, 5.694143, 1.629707], [4.757078, 7.968143, 2.234818], [3.397661, 2.081549, 2.901409], [4.757983, 4.301579, 3.571677], [3.397703, 6.631803, 4.145897], [4.756647, 0.657281, 4.742259], [4.702133, 3.320289, 15.277844], [3.343093, 5.628624, 14.675974], [4.733273, 7.984577, 14.10496], [3.402108, 2.020168, 13.404802], [4.746595, 4.280607, 12.727943], [3.409656, 6.560876, 12.162768], [4.755377, 0.659623, 11.511473], [3.394108, 2.906078, 10.85357], [4.761105, 5.221123, 10.235019], [3.400718, 7.46114, 9.581624], [4.757018, 1.559238, 8.945466], [3.397091, 3.840869, 8.345696], [4.75317, 6.103736, 7.673824], [3.393757, 0.160686, 6.984647], [4.757898, 2.524822, 6.455894], [3.397021, 4.695391, 5.828384], [6.116289, 7.718149, 16.41038], [7.503302, 1.621596, 17.087536], [6.116289, 3.921372, 17.587487], [7.472748, 6.179586, 18.239631], [6.116289, 0.289344, 18.94806], [7.481752, 2.565289, 19.552179], [6.116289, 4.812052, 20.153349], [7.473044, 7.051144, 20.816941], [6.116289, 1.20245, 0.353572], [7.476316, 3.448968, 0.998862], [6.116289, 5.693109, 1.628286], [7.4755, 7.968143, 2.234818], [6.116289, 2.081015, 2.907029], [7.474595, 4.301579, 3.571677], [6.116289, 6.631054, 4.145945], [7.475931, 0.657281, 4.742259], [7.530446, 3.320289, 15.277844], [6.116289, 5.576083, 14.951204], [7.499305, 7.984577, 14.10496], [6.116289, 2.03118, 13.434084], [7.485983, 4.280607, 12.727943], [6.116289, 6.575793, 12.133945], [7.477201, 0.659623, 11.511473], [6.116289, 2.909128, 10.87402], [7.471473, 5.221123, 10.235019], [6.116289, 7.475051, 9.564657], [7.47556, 1.559238, 8.945466], [6.116289, 3.840817, 8.354788], [7.479408, 6.103736, 7.673824], [6.116289, 0.16825, 7.002439], [7.47468, 2.524822, 6.455894], [6.116289, 4.69596, 5.833047]]}}, {"cell": "Σ9(221) tilt boundary with one Tl", "site": "in place of one Ir, 0.2 Å from site 3, with like sites only 2.72 Å apart, 12 neighbours at 2.71–3.17 Å and the next at 3.57", "energy_from_the_grain_eV": -0.645, "k_mesh": [4, 4, 2], "energy_eV": -1146574.201513415, "stress_GPa": [[0.2037, -0.0, -0.0], [-0.0, -1.0401, 0.73], [-0.0, 0.73, -2.6231]], "total_site_moment_bohr_magnetons": 0.0, "start_made_by": "relaxation in the learned potential PET-OMat", "start_angstrom": {"symbols": ["Ir", "Ir", "Ir", "Ir", "Ir", "Ir", "Ir", "Ir", "Ir", "Ir", "Ir", "Ir", "Ir", "Ir", "Ir", "Ir", "Ir", "Ir", "Tl", "Ir", "Ir", "Ir", "Ir", "Ir", "Ir", "Ir", "Ir", "Ir", "Ir", "Ir", "Ir", "Ir", "Ir", "Ir", "Ir", "Ir", "Ir", "Ir", "Ir", "Ir", "Ir", "Ir", "Ir", "Ir", "Ir", "Ir", "Ir", "Ir", "Ir", "Ir", "Ir", "Ir", "Ir", "Ir", "Ir", "Ir", "Ir", "Ir", "Ir", "Ir", "Ir", "Ir", "Ir", "Ir", "Ir", "Ir", "Ir", "Ir", "Ir", "Ir", "Ir", "Ir", "Ir", "Ir", "Ir", "Ir", "Ir", "Ir", "Ir", "Ir", "Ir", "Ir", "Ir", "Ir", "Ir", "Ir", "Ir", "Ir", "Ir", "Ir", "Ir", "Ir", "Ir", "Ir", "Ir", "Ir"], "cell": [[8.154992, 0.0, 0.0], [0.0, 8.154992, 0.0], [0.0, 0.0, 21.099792]], "positions": [[0.627716, 7.437581, 16.466139], [2.038793, 1.528333, 17.032514], [0.6822, 3.860375, 17.581194], [2.038793, 6.097641, 18.26078], [0.681941, 0.222471, 18.938317], [2.038793, 2.486542, 19.547033], [0.680412, 4.732438, 20.171154], [2.038793, 6.986207, 20.813112], [0.677326, 1.137863, 0.352616], [2.038793, 3.38398, 1.000178], [0.679215, 5.634967, 1.625643], [2.038793, 7.913099, 2.231241], [0.680345, 2.025822, 2.905], [2.038793, 4.242509, 3.586927], [0.679182, 6.600363, 4.121769], [2.038793, 0.618737, 4.749155], [2.038793, 3.459831, 15.298195], [0.669078, 5.629143, 14.681055], [2.038793, 8.203794, 14.25126], [0.615971, 2.181171, 13.360277], [2.038793, 4.371899, 12.762428], [0.672879, 6.631662, 12.143348], [2.038793, 0.750098, 11.461519], [0.678178, 2.989859, 10.849024], [2.038793, 5.280035, 10.239091], [0.676761, 7.524389, 9.587416], [2.038793, 1.627219, 8.93852], [0.679677, 3.892944, 8.333492], [2.038793, 6.155974, 7.684292], [0.67892, 0.221252, 7.009384], [2.038793, 2.55162, 6.438939], [0.680536, 4.735869, 5.833761], [3.44987, 7.437581, 16.466139], [4.75236, 1.53311, 16.981093], [3.395387, 3.860375, 17.581194], [4.764491, 6.08005, 18.2858], [3.395645, 0.222471, 18.938317], [4.756317, 2.483654, 19.524101], [3.397174, 4.732438, 20.171154], [4.759743, 6.990017, 20.819312], [3.40026, 1.137863, 0.352616], [4.758059, 3.38042, 1.001483], [3.398371, 5.634967, 1.625643], [4.757654, 7.914754, 2.233067], [3.397241, 2.025822, 2.905], [4.757313, 4.240416, 3.588457], [3.398404, 6.600363, 4.121769], [4.7588, 0.617844, 4.751229], [4.758638, 3.487669, 15.306166], [3.408509, 5.629143, 14.681055], [4.813151, 8.033555, 14.139261], [3.461616, 2.181171, 13.360277], [4.769782, 4.39121, 12.745203], [3.404708, 6.631662, 12.143348], [4.747532, 0.733566, 11.524167], [3.399408, 2.989859, 10.849024], [4.763186, 5.275772, 10.22119], [3.400825, 7.524389, 9.587416], [4.758349, 1.620457, 8.950637], [3.397909, 3.892944, 8.333492], [4.756048, 6.156092, 7.673911], [3.398666, 0.221252, 7.009384], [4.758625, 2.555257, 6.431718], [3.397051, 4.735869, 5.833761], [6.116289, 7.499538, 16.41713], [7.480218, 1.53311, 16.981093], [6.116289, 3.867803, 17.585866], [7.468087, 6.08005, 18.2858], [6.116289, 0.21948, 18.921524], [7.476262, 2.483654, 19.524101], [6.116289, 4.736737, 20.165657], [7.472835, 6.990017, 20.819312], [6.116289, 1.137714, 0.343735], [7.47452, 3.38042, 1.001483], [6.116289, 5.631219, 1.62922], [7.474924, 7.914754, 2.233067], [6.116289, 2.026432, 2.899435], [7.475265, 4.240416, 3.588457], [6.116289, 6.598467, 4.124424], [7.473778, 0.617844, 4.751229], [7.473941, 3.487669, 15.306166], [6.116289, 5.677814, 14.655906], [7.419427, 8.033555, 14.139261], [6.116289, 2.094812, 13.441268], [7.462797, 4.39121, 12.745203], [6.116289, 6.640692, 12.152195], [7.485046, 0.733566, 11.524167], [6.116289, 2.971747, 10.86523], [7.469392, 5.275772, 10.22119], [6.116289, 7.52588, 9.582632], [7.474229, 1.620457, 8.950637], [6.116289, 3.896058, 8.354204], [7.476531, 6.156092, 7.673911], [6.116289, 0.223847, 7.013098], [7.473954, 2.555257, 6.431718], [6.116289, 4.732763, 5.838678]]}, "relaxed_by_dft_angstrom": {"symbols": ["Ir", "Ir", "Ir", "Ir", "Ir", "Ir", "Ir", "Ir", "Ir", "Ir", "Ir", "Ir", "Ir", "Ir", "Ir", "Ir", "Ir", "Ir", "Tl", "Ir", "Ir", "Ir", "Ir", "Ir", "Ir", "Ir", "Ir", "Ir", "Ir", "Ir", "Ir", "Ir", "Ir", "Ir", "Ir", "Ir", "Ir", "Ir", "Ir", "Ir", "Ir", "Ir", "Ir", "Ir", "Ir", "Ir", "Ir", "Ir", "Ir", "Ir", "Ir", "Ir", "Ir", "Ir", "Ir", "Ir", "Ir", "Ir", "Ir", "Ir", "Ir", "Ir", "Ir", "Ir", "Ir", "Ir", "Ir", "Ir", "Ir", "Ir", "Ir", "Ir", "Ir", "Ir", "Ir", "Ir", "Ir", "Ir", "Ir", "Ir", "Ir", "Ir", "Ir", "Ir", "Ir", "Ir", "Ir", "Ir", "Ir", "Ir", "Ir", "Ir", "Ir", "Ir", "Ir", "Ir"], "cell": [[8.154992, 0.0, 0.0], [0.0, 8.154992, 0.0], [0.0, 0.0, 21.099792]], "positions": [[0.63727, 7.449446, 16.459649], [2.038793, 1.530643, 17.04599], [0.684799, 3.857054, 17.579841], [2.038793, 6.090228, 18.253759], [0.678082, 0.213969, 18.932664], [2.038793, 2.485749, 19.549149], [0.678983, 4.729688, 20.169186], [2.038793, 6.98255, 20.810617], [0.678707, 1.135817, 0.352306], [2.038793, 3.380873, 1.000809], [0.67904, 5.63086, 1.625054], [2.038793, 7.90992, 2.228214], [0.681504, 2.020188, 2.908899], [2.038793, 4.236104, 3.591883], [0.679335, 6.596796, 4.118133], [2.038793, 0.610401, 4.751426], [2.038793, 3.460276, 15.295577], [0.668002, 5.62957, 14.689329], [2.038793, 8.20211, 14.246992], [0.614961, 2.175205, 13.370323], [2.038793, 4.378007, 12.761027], [0.6706, 6.636916, 12.143272], [2.038793, 0.753663, 11.458059], [0.681874, 2.994045, 10.850064], [2.038793, 5.283845, 10.240304], [0.677783, 7.52772, 9.585544], [2.038793, 1.633147, 8.933283], [0.678257, 3.901736, 8.333464], [2.038793, 6.163543, 7.683781], [0.678805, 0.232356, 7.013647], [2.038793, 2.55735, 6.435097], [0.680905, 4.744253, 5.83637], [3.440317, 7.449446, 16.459649], [4.757637, 1.531031, 16.989432], [3.392788, 3.857054, 17.579841], [4.766087, 6.076235, 18.274611], [3.399504, 0.213969, 18.932664], [4.756689, 2.479502, 19.526928], [3.398603, 4.729688, 20.169186], [4.759426, 6.98484, 20.819083], [3.398879, 1.135817, 0.352306], [4.757369, 3.377622, 1.002062], [3.398547, 5.63086, 1.625054], [4.758512, 7.911525, 2.230618], [3.396083, 2.020188, 2.908899], [4.757263, 4.234606, 3.592357], [3.398252, 6.596796, 4.118133], [4.760193, 0.609361, 4.752359], [4.756935, 3.486677, 15.306855], [3.409585, 5.62957, 14.689329], [4.808995, 8.038674, 14.141736], [3.462625, 2.175205, 13.370323], [4.767891, 4.390029, 12.748172], [3.406986, 6.636916, 12.143272], [4.74865, 0.735878, 11.524187], [3.395712, 2.994045, 10.850064], [4.762571, 5.276612, 10.221803], [3.399803, 7.52772, 9.585544], [4.757371, 1.627678, 8.949822], [3.399329, 3.901736, 8.333464], [4.757355, 6.164543, 7.670699], [3.398781, 0.232356, 7.013647], [4.755881, 2.559479, 6.428536], [3.396681, 4.744253, 5.83637], [6.116289, 7.498483, 16.414124], [7.474942, 1.531031, 16.989432], [6.116289, 3.858314, 17.59083], [7.466491, 6.076235, 18.274611], [6.116289, 0.211238, 18.923939], [7.47589, 2.479502, 19.526928], [6.116289, 4.733216, 20.159783], [7.473152, 6.98484, 20.819083], [6.116289, 1.135293, 0.346473], [7.475209, 3.377622, 1.002062], [6.116289, 5.624458, 1.628538], [7.474066, 7.911525, 2.230618], [6.116289, 2.021386, 2.899715], [7.475316, 4.234606, 3.592357], [6.116289, 6.592434, 4.119221], [7.472386, 0.609361, 4.752359], [7.475644, 3.486677, 15.306855], [6.116289, 5.672094, 14.656472], [7.423583, 8.038674, 14.141736], [6.116289, 2.097466, 13.437503], [7.464687, 4.390029, 12.748172], [6.116289, 6.636774, 12.145479], [7.483928, 0.735878, 11.524187], [6.116289, 2.972826, 10.8665], [7.470007, 5.276612, 10.221803], [6.116289, 7.534499, 9.582583], [7.475207, 1.627678, 8.949822], [6.116289, 3.904487, 8.351424], [7.475223, 6.164543, 7.670699], [6.116289, 0.234449, 7.015887], [7.476697, 2.559479, 6.428536], [6.116289, 4.736895, 5.839702]]}}, {"cell": "Σ9(221) tilt boundary with one Tl", "site": "in place of one Ir, 0.2 Å from site 4, with like sites only 2.72 Å apart, 11 neighbours at 2.70–2.99 Å and the next at 3.64", "energy_from_the_grain_eV": -0.614, "k_mesh": [4, 4, 2], "energy_eV": -1146574.1823415034, "stress_GPa": [[0.0539, -0.0, -0.0], [-0.0, -1.867, 0.039], [-0.0, 0.039, -2.2311]], "total_site_moment_bohr_magnetons": 0.0, "start_made_by": "relaxation in the learned potential PET-OMat", "start_angstrom": {"symbols": ["Ir", "Ir", "Ir", "Ir", "Ir", "Ir", "Ir", "Ir", "Ir", "Ir", "Ir", "Ir", "Ir", "Ir", "Ir", "Ir", "Ir", "Ir", "Ir", "Ir", "Ir", "Ir", "Ir", "Ir", "Ir", "Ir", "Ir", "Ir", "Tl", "Ir", "Ir", "Ir", "Ir", "Ir", "Ir", "Ir", "Ir", "Ir", "Ir", "Ir", "Ir", "Ir", "Ir", "Ir", "Ir", "Ir", "Ir", "Ir", "Ir", "Ir", "Ir", "Ir", "Ir", "Ir", "Ir", "Ir", "Ir", "Ir", "Ir", "Ir", "Ir", "Ir", "Ir", "Ir", "Ir", "Ir", "Ir", "Ir", "Ir", "Ir", "Ir", "Ir", "Ir", "Ir", "Ir", "Ir", "Ir", "Ir", "Ir", "Ir", "Ir", "Ir", "Ir", "Ir", "Ir", "Ir", "Ir", "Ir", "Ir", "Ir", "Ir", "Ir", "Ir", "Ir", "Ir", "Ir"], "cell": [[8.154992, 0.0, 0.0], [0.0, 8.154992, 0.0], [0.0, 0.0, 21.099792]], "positions": [[0.680383, 7.555624, 16.395402], [2.038793, 1.57861, 17.00205], [0.680138, 3.923101, 17.558741], [2.038793, 6.144837, 18.242443], [0.679994, 0.260056, 18.90585], [2.038793, 2.530563, 19.51079], [0.679545, 4.780406, 20.142632], [2.038793, 7.033796, 20.792188], [0.680093, 1.174504, 0.32977], [2.038793, 3.420614, 0.975534], [0.681921, 5.680903, 1.594382], [2.038793, 7.946213, 2.226736], [0.679708, 2.055525, 2.886387], [2.038793, 4.287061, 3.528511], [0.679449, 6.613565, 4.116636], [2.038793, 0.644903, 4.753638], [2.038793, 3.474027, 15.299961], [0.678617, 5.653127, 14.700532], [2.038793, 7.989591, 14.134422], [0.679837, 2.054655, 13.464017], [2.038793, 4.318758, 12.805227], [0.679345, 6.594916, 12.182611], [2.038793, 0.692151, 11.550226], [0.679068, 2.943498, 10.908533], [2.038793, 5.230422, 10.288122], [0.660865, 7.493637, 9.645855], [2.038793, 1.571644, 8.991287], [0.659999, 3.820077, 8.384987], [2.038793, 6.171667, 7.4661], [0.630563, 0.292591, 7.041345], [2.038793, 2.526131, 6.497034], [0.641602, 4.588323, 5.745879], [3.397203, 7.555624, 16.395402], [4.757591, 1.577544, 17.000482], [3.397448, 3.923101, 17.558741], [4.756786, 6.144091, 18.241462], [3.397592, 0.260056, 18.90585], [4.757124, 2.530461, 19.510771], [3.398041, 4.780406, 20.142632], [4.757913, 7.032842, 20.789262], [3.397493, 1.174504, 0.32977], [4.756386, 3.418568, 0.974894], [3.395664, 5.680903, 1.594382], [4.756666, 7.945446, 2.21826], [3.397877, 2.055525, 2.886387], [4.770604, 4.29648, 3.518443], [3.398137, 6.613565, 4.116636], [4.759119, 0.645007, 4.737128], [4.760911, 3.474852, 15.303421], [3.398969, 5.653127, 14.700532], [4.756113, 7.992144, 14.141018], [3.397749, 2.054655, 13.464017], [4.755387, 4.32918, 12.795312], [3.398241, 6.594916, 12.182611], [4.758871, 0.691036, 11.559688], [3.398517, 2.943498, 10.908533], [4.743571, 5.239708, 10.259974], [3.416721, 7.493637, 9.645855], [4.765677, 1.582069, 9.005682], [3.417586, 3.820077, 8.384987], [4.817477, 6.100908, 7.708484], [3.447023, 0.292591, 7.041345], [4.786394, 2.511658, 6.488679], [3.435984, 4.588323, 5.745879], [6.116289, 7.553731, 16.394569], [7.474987, 1.577544, 17.000482], [6.116289, 3.923419, 17.560657], [7.475791, 6.144091, 18.241462], [6.116289, 0.259116, 18.9056], [7.475454, 2.530461, 19.510771], [6.116289, 4.780862, 20.14335], [7.474665, 7.032842, 20.789262], [6.116289, 1.173448, 0.328725], [7.476192, 3.418568, 0.974894], [6.116289, 5.680541, 1.60168], [7.475912, 7.945446, 2.21826], [6.116289, 2.058857, 2.884105], [7.461974, 4.29648, 3.518443], [6.116289, 6.616521, 4.128584], [7.473459, 0.645007, 4.737128], [7.471667, 3.474852, 15.303421], [6.116289, 5.652756, 14.691243], [7.476465, 7.992144, 14.141018], [6.116289, 2.050658, 13.439874], [7.477191, 4.32918, 12.795312], [6.116289, 6.596021, 12.181534], [7.473706, 0.691036, 11.559688], [6.116289, 2.950632, 10.91504], [7.489007, 5.239708, 10.259974], [6.116289, 7.497685, 9.602324], [7.466901, 1.582069, 9.005682], [6.116289, 3.85519, 8.385962], [7.415101, 6.100908, 7.708484], [6.116289, 0.154953, 6.991242], [7.446184, 2.511658, 6.488679], [6.116289, 4.684169, 5.826383]]}, "relaxed_by_dft_angstrom": {"symbols": ["Ir", "Ir", "Ir", "Ir", "Ir", "Ir", "Ir", "Ir", "Ir", "Ir", "Ir", "Ir", "Ir", "Ir", "Ir", "Ir", "Ir", "Ir", "Ir", "Ir", "Ir", "Ir", "Ir", "Ir", "Ir", "Ir", "Ir", "Ir", "Tl", "Ir", "Ir", "Ir", "Ir", "Ir", "Ir", "Ir", "Ir", "Ir", "Ir", "Ir", "Ir", "Ir", "Ir", "Ir", "Ir", "Ir", "Ir", "Ir", "Ir", "Ir", "Ir", "Ir", "Ir", "Ir", "Ir", "Ir", "Ir", "Ir", "Ir", "Ir", "Ir", "Ir", "Ir", "Ir", "Ir", "Ir", "Ir", "Ir", "Ir", "Ir", "Ir", "Ir", "Ir", "Ir", "Ir", "Ir", "Ir", "Ir", "Ir", "Ir", "Ir", "Ir", "Ir", "Ir", "Ir", "Ir", "Ir", "Ir", "Ir", "Ir", "Ir", "Ir", "Ir", "Ir", "Ir", "Ir"], "cell": [[8.154992, 0.0, 0.0], [0.0, 8.154992, 0.0], [0.0, 0.0, 21.099792]], "positions": [[0.680322, 7.559483, 16.395049], [2.038793, 1.58074, 17.008042], [0.678292, 3.927246, 17.553611], [2.038793, 6.142977, 18.239463], [0.681529, 0.257468, 18.906751], [2.038793, 2.533392, 19.512786], [0.678792, 4.779112, 20.143769], [2.038793, 7.030834, 20.792665], [0.680199, 1.174276, 0.327899], [2.038793, 3.417413, 0.978958], [0.68239, 5.678752, 1.594709], [2.038793, 7.951062, 2.224142], [0.678863, 2.051243, 2.893615], [2.038793, 4.283968, 3.539458], [0.677252, 6.609106, 4.111133], [2.038793, 0.640652, 4.750745], [2.038793, 3.46817, 15.299329], [0.678266, 5.648629, 14.704373], [2.038793, 7.977653, 14.127188], [0.679369, 2.051213, 13.466429], [2.038793, 4.314229, 12.814814], [0.681851, 6.595345, 12.180489], [2.038793, 0.694436, 11.551913], [0.681413, 2.944661, 10.905139], [2.038793, 5.231427, 10.289716], [0.664508, 7.489215, 9.637405], [2.038793, 1.570156, 8.993025], [0.664103, 3.823905, 8.381971], [2.038793, 6.181283, 7.45641], [0.636714, 0.299416, 7.038223], [2.038793, 2.529481, 6.486697], [0.638666, 4.603089, 5.755243], [3.397264, 7.559483, 16.395049], [4.756551, 1.577942, 17.004734], [3.399294, 3.927246, 17.553611], [4.755456, 6.142468, 18.240018], [3.396056, 0.257468, 18.906751], [4.756729, 2.531518, 19.51094], [3.398793, 4.779112, 20.143769], [4.758382, 7.030315, 20.790057], [3.397387, 1.174276, 0.327899], [4.755342, 3.415511, 0.97854], [3.395196, 5.678752, 1.594709], [4.758056, 7.94853, 2.214955], [3.398723, 2.051243, 2.893615], [4.761671, 4.295088, 3.523395], [3.400334, 6.609106, 4.111133], [4.758852, 0.636285, 4.740519], [4.764328, 3.469538, 15.301244], [3.39932, 5.648629, 14.704373], [4.754871, 7.988466, 14.140942], [3.398216, 2.051213, 13.466429], [4.754716, 4.32761, 12.794957], [3.395735, 6.595345, 12.180489], [4.760144, 0.691072, 11.561205], [3.396173, 2.944661, 10.905139], [4.745123, 5.241089, 10.256864], [3.413078, 7.489215, 9.637405], [4.766355, 1.586103, 9.01178], [3.413483, 3.823905, 8.381971], [4.821528, 6.106343, 7.700295], [3.440872, 0.299416, 7.038223], [4.786629, 2.510516, 6.492569], [3.43892, 4.603089, 5.755243], [6.116289, 7.553998, 16.396005], [7.476026, 1.577942, 17.004734], [6.116289, 3.925287, 17.557468], [7.477122, 6.142468, 18.240018], [6.116289, 0.256434, 18.907489], [7.475849, 2.531518, 19.51094], [6.116289, 4.780696, 20.143932], [7.474196, 7.030315, 20.790057], [6.116289, 1.176835, 0.325906], [7.477236, 3.415511, 0.97854], [6.116289, 5.673265, 1.604778], [7.474522, 7.94853, 2.214955], [6.116289, 2.057767, 2.890174], [7.470906, 4.295088, 3.523395], [6.116289, 6.619133, 4.121638], [7.473726, 0.636285, 4.740519], [7.46825, 3.469538, 15.301244], [6.116289, 5.652379, 14.689749], [7.477707, 7.988466, 14.140942], [6.116289, 2.047664, 13.441164], [7.477862, 4.32761, 12.794957], [6.116289, 6.593621, 12.180624], [7.472434, 0.691072, 11.561205], [6.116289, 2.957847, 10.913761], [7.487455, 5.241089, 10.256864], [6.116289, 7.503986, 9.60166], [7.466222, 1.586103, 9.01178], [6.116289, 3.861148, 8.379402], [7.41105, 6.106343, 7.700295], [6.116289, 0.164059, 6.999135], [7.445948, 2.510516, 6.492569], [6.116289, 4.689453, 5.822297]]}}, {"cell": "clean Σ5(100) twist boundary", "k_mesh": [4, 4, 2], "energy_eV": -1194859.4701847893, "stress_GPa": [[1.1588, 0.0, -0.0], [0.0, 1.1588, -0.0], [-0.0, -0.0, -0.0754]], "total_site_moment_bohr_magnetons": 0.0, "start_made_by": "relaxation in the learned potential PET-OMat", "start_angstrom": {"symbols": ["Ir", "Ir", "Ir", "Ir", "Ir", "Ir", "Ir", "Ir", "Ir", "Ir", "Ir", "Ir", "Ir", "Ir", "Ir", "Ir", "Ir", "Ir", "Ir", "Ir", "Ir", "Ir", "Ir", "Ir", "Ir", "Ir", "Ir", "Ir", "Ir", "Ir", "Ir", "Ir", "Ir", "Ir", "Ir", "Ir", "Ir", "Ir", "Ir", "Ir", "Ir", "Ir", "Ir", "Ir", "Ir", "Ir", "Ir", "Ir", "Ir", "Ir", "Ir", "Ir", "Ir", "Ir", "Ir", "Ir", "Ir", "Ir", "Ir", "Ir", "Ir", "Ir", "Ir", "Ir", "Ir", "Ir", "Ir", "Ir", "Ir", "Ir", "Ir", "Ir", "Ir", "Ir", "Ir", "Ir", "Ir", "Ir", "Ir", "Ir", "Ir", "Ir", "Ir", "Ir", "Ir", "Ir", "Ir", "Ir", "Ir", "Ir", "Ir", "Ir", "Ir", "Ir", "Ir", "Ir", "Ir", "Ir", "Ir", "Ir"], "cell": [[8.154992, -2.718331, 0.0], [2.718331, 8.154992, 0.0], [0.0, 0.0, 19.742347]], "positions": [[7.869283, 2.595822, 15.988412], [2.447901, 2.577723, 15.988412], [2.449311, 5.312743, 15.67118], [10.605713, 5.329432, 15.988412], [7.902661, -0.125328, 15.988412], [9.24627, 3.935602, 17.812352], [3.807344, 3.971553, 17.812352], [6.508831, 1.234114, 17.812352], [1.090146, 1.235247, 17.849702], [9.263113, 1.236379, 17.812352], [10.581943, 5.308382, 0.010557], [7.881611, -0.101558, 0.010557], [7.890333, 2.572052, 0.010557], [2.471671, 2.598773, 0.010557], [2.449311, 5.312743, 0.010557], [1.090146, 1.235247, 1.913758], [9.263113, 1.236379, 1.951109], [9.24627, 3.935602, 1.951109], [3.807344, 3.971553, 1.951109], [6.508831, 1.234114, 1.951109], [2.447901, 2.577723, 3.775049], [2.449311, 5.312743, 4.09228], [5.169051, 2.611102, 3.775049], [7.902661, -0.125328, 3.775049], [7.869283, 2.595822, 3.775049], [8.715669, 2.313693, 13.646222], [2.73003, 3.424109, 13.646222], [10.323584, 4.483046, 13.646222], [7.056275, 0.1568, 13.646222], [1.090146, 1.235247, 13.963454], [2.449311, 5.312743, 11.784931], [4.635667, 3.695446, 11.822282], [6.784939, 2.062438, 11.822282], [8.987006, 0.408056, 11.822282], [8.417947, 4.211709, 11.822282], [7.087378, 0.163186, 9.88173], [1.090146, 1.235247, 9.88173], [8.684567, 2.307308, 9.88173], [2.736415, 3.393007, 9.88173], [10.317198, 4.514148, 9.88173], [8.987006, 0.408056, 7.941179], [2.981285, 1.493379, 7.941179], [2.449311, 5.312743, 7.978529], [4.635667, 3.695446, 7.941179], [6.784939, 2.062438, 7.941179], [2.73003, 3.424109, 6.117239], [10.323584, 4.483046, 6.117239], [7.056275, 0.1568, 6.117239], [1.090146, 1.235247, 5.800007], [8.715669, 2.313693, 6.117239], [2.432621, -0.122508, 15.988412], [7.884562, 5.296053, 15.988412], [5.167641, -0.123918, 15.67118], [5.169051, 2.611102, 15.988412], [5.184331, 5.311333, 15.988412], [3.809609, 1.217271, 17.812352], [6.525674, -1.465108, 17.812352], [3.7905, 6.670776, 17.812352], [6.526807, 3.953578, 17.849702], [6.544783, 6.673041, 17.812352], [5.145281, 2.590051, 0.010557], [5.163281, 5.335103, 0.010557], [2.453672, -0.146278, 0.010557], [7.908332, 5.317104, 0.010557], [5.167641, -0.123918, 0.010557], [6.526807, 3.953578, 1.913758], [6.544783, 6.673041, 1.951109], [3.809609, 1.217271, 1.951109], [6.525674, -1.465108, 1.951109], [3.7905, 6.670776, 1.951109], [7.884562, 5.296053, 3.775049], [5.167641, -0.123918, 4.09228], [10.605713, 5.329432, 3.775049], [5.184331, 5.311333, 3.775049], [2.432621, -0.122508, 3.775049], [3.279008, -0.404637, 13.646222], [8.166691, 6.14244, 13.646222], [4.886923, 1.764716, 13.646222], [4.337945, 5.593462, 13.646222], [6.526807, 3.953578, 13.963454], [5.167641, -0.123918, 11.784931], [7.353997, -1.741215, 11.822282], [4.066608, 7.499099, 11.822282], [6.268675, 5.844717, 11.822282], [2.981285, 1.493379, 11.822282], [4.369047, 5.599847, 9.88173], [6.526807, 3.953578, 9.88173], [3.247905, -0.411023, 9.88173], [8.173077, 6.111337, 9.88173], [4.880537, 1.795818, 9.88173], [6.268675, 5.844717, 7.941179], [8.417947, 4.211709, 7.941179], [5.167641, -0.123918, 7.978529], [7.353997, -1.741215, 7.941179], [4.066608, 7.499099, 7.941179], [8.166691, 6.14244, 6.117239], [4.886923, 1.764716, 6.117239], [4.337945, 5.593462, 6.117239], [6.526807, 3.953578, 5.800007], [3.279008, -0.404637, 6.117239]]}, "relaxed_by_dft_angstrom": {"symbols": ["Ir", "Ir", "Ir", "Ir", "Ir", "Ir", "Ir", "Ir", "Ir", "Ir", "Ir", "Ir", "Ir", "Ir", "Ir", "Ir", "Ir", "Ir", "Ir", "Ir", "Ir", "Ir", "Ir", "Ir", "Ir", "Ir", "Ir", "Ir", "Ir", "Ir", "Ir", "Ir", "Ir", "Ir", "Ir", "Ir", "Ir", "Ir", "Ir", "Ir", "Ir", "Ir", "Ir", "Ir", "Ir", "Ir", "Ir", "Ir", "Ir", "Ir", "Ir", "Ir", "Ir", "Ir", "Ir", "Ir", "Ir", "Ir", "Ir", "Ir", "Ir", "Ir", "Ir", "Ir", "Ir", "Ir", "Ir", "Ir", "Ir", "Ir", "Ir", "Ir", "Ir", "Ir", "Ir", "Ir", "Ir", "Ir", "Ir", "Ir", "Ir", "Ir", "Ir", "Ir", "Ir", "Ir", "Ir", "Ir", "Ir", "Ir", "Ir", "Ir", "Ir", "Ir", "Ir", "Ir", "Ir", "Ir", "Ir", "Ir"], "cell": [[8.154992, -2.718331, 0.0], [2.718331, 8.154992, 0.0], [0.0, 0.0, 19.742347]], "positions": [[7.865153, 2.603709, 15.983726], [2.440014, 2.573593, 15.983726], [2.449311, 5.312743, 15.682297], [10.6136, 5.333562, 15.983726], [7.906791, -0.133215, 15.983726], [9.245065, 3.939714, 17.816156], [3.808549, 3.967441, 17.816156], [6.512943, 1.235319, 17.816156], [1.090145, 1.235247, 17.852716], [9.259001, 1.235174, 17.816156], [10.582597, 5.306765, 0.010557], [7.879994, -0.102212, 0.010557], [7.89195, 2.572706, 0.010557], [2.471017, 2.60039, 0.010557], [2.449311, 5.312743, 0.010557], [1.090145, 1.235247, 1.910745], [9.259001, 1.235174, 1.947305], [9.245065, 3.939714, 1.947305], [3.808549, 3.967441, 1.947305], [6.512943, 1.235319, 1.947305], [2.440014, 2.573593, 3.779735], [2.449311, 5.312743, 4.081163], [5.176938, 2.615231, 3.779735], [7.906791, -0.133215, 3.779735], [7.865153, 2.603709, 3.779735], [8.723705, 2.317525, 13.650908], [2.726198, 3.432145, 13.650908], [10.327416, 4.47501, 13.650908], [7.04824, 0.152968, 13.650908], [1.090145, 1.235247, 13.952337], [2.449311, 5.312743, 11.781919], [4.632236, 3.692879, 11.818478], [6.787506, 2.059006, 11.818478], [8.984439, 0.411487, 11.818478], [8.421378, 4.214276, 11.818478], [7.088279, 0.161693, 9.88173], [1.090145, 1.235247, 9.88173], [8.683665, 2.308801, 9.88173], [2.734922, 3.392105, 9.88173], [10.318692, 4.51505, 9.88173], [8.984439, 0.411487, 7.944983], [2.984717, 1.495946, 7.944983], [2.449311, 5.312743, 7.981542], [4.632236, 3.692879, 7.944983], [6.787506, 2.059006, 7.944983], [2.726198, 3.432145, 6.112553], [10.327416, 4.47501, 6.112553], [7.04824, 0.152968, 6.112553], [1.090145, 1.235247, 5.811124], [8.723705, 2.317525, 6.112553], [2.428492, -0.114621, 15.983726], [7.876675, 5.291924, 15.983726], [5.167641, -0.123918, 15.682297], [5.176938, 2.615231, 15.983726], [5.188461, 5.303446, 15.983726], [3.808404, 1.221383, 17.816156], [6.526879, -1.46922, 17.816156], [3.794613, 6.671981, 17.816156], [6.526807, 3.953578, 17.852716], [6.540671, 6.671836, 17.816156], [5.145935, 2.588434, 0.010557], [5.161664, 5.334449, 0.010557], [2.455289, -0.145625, 0.010557], [7.907679, 5.318721, 0.010557], [5.167641, -0.123918, 0.010557], [6.526807, 3.953578, 1.910745], [6.540671, 6.671836, 1.947305], [3.808404, 1.221383, 1.947305], [6.526879, -1.46922, 1.947305], [3.794613, 6.671981, 1.947305], [7.876675, 5.291924, 3.779735], [5.167641, -0.123918, 4.081163], [10.6136, 5.333562, 3.779735], [5.188461, 5.303446, 3.779735], [2.428492, -0.114621, 3.779735], [3.287043, -0.400805, 13.650908], [8.162859, 6.150475, 13.650908], [4.890755, 1.75668, 13.650908], [4.329909, 5.58963, 13.650908], [6.526807, 3.953578, 13.952337], [5.167641, -0.123918, 11.781919], [7.350566, -1.743783, 11.818478], [4.069175, 7.495668, 11.818478], [6.266108, 5.848149, 11.818478], [2.984717, 1.495946, 11.818478], [4.369949, 5.598354, 9.88173], [6.526807, 3.953578, 9.88173], [3.247004, -0.40953, 9.88173], [8.171584, 6.110436, 9.88173], [4.88203, 1.796719, 9.88173], [6.266108, 5.848149, 7.944983], [8.421378, 4.214276, 7.944983], [5.167641, -0.123918, 7.981542], [7.350566, -1.743783, 7.944983], [4.069175, 7.495668, 7.944983], [8.162859, 6.150475, 6.112553], [4.890755, 1.75668, 6.112553], [4.329909, 5.58963, 6.112553], [6.526807, 3.953578, 5.811124], [3.287043, -0.400805, 6.112553]]}}, {"cell": "Σ5(100) twist boundary with one Tl", "site": "in place of one Ir, 0.0 Å from site 2, 12 neighbours at 2.83–2.92 Å and the next at 3.84", "energy_from_the_grain_eV": -1.221, "k_mesh": [4, 4, 2], "energy_eV": -1194368.22875256, "stress_GPa": [[-0.3058, 0.0, -0.0], [0.0, -0.3058, -0.0], [-0.0, -0.0, -1.8064]], "total_site_moment_bohr_magnetons": 0.0, "start_made_by": "relaxation in the learned potential PET-OMat", "start_angstrom": {"symbols": ["Ir", "Ir", "Ir", "Ir", "Ir", "Ir", "Ir", "Ir", "Ir", "Ir", "Ir", "Ir", "Ir", "Ir", "Ir", "Ir", "Ir", "Ir", "Ir", "Ir", "Ir", "Ir", "Ir", "Ir", "Ir", "Ir", "Ir", "Ir", "Ir", "Ir", "Ir", "Ir", "Ir", "Ir", "Ir", "Ir", "Ir", "Ir", "Ir", "Ir", "Ir", "Ir", "Ir", "Ir", "Ir", "Ir", "Ir", "Ir", "Tl", "Ir", "Ir", "Ir", "Ir", "Ir", "Ir", "Ir", "Ir", "Ir", "Ir", "Ir", "Ir", "Ir", "Ir", "Ir", "Ir", "Ir", "Ir", "Ir", "Ir", "Ir", "Ir", "Ir", "Ir", "Ir", "Ir", "Ir", "Ir", "Ir", "Ir", "Ir", "Ir", "Ir", "Ir", "Ir", "Ir", "Ir", "Ir", "Ir", "Ir", "Ir", "Ir", "Ir", "Ir", "Ir", "Ir", "Ir", "Ir", "Ir", "Ir", "Ir"], "cell": [[8.154992, -2.718331, 0.0], [2.718331, 8.154992, 0.0], [0.0, 0.0, 19.742347]], "positions": [[7.865497, 2.606735, 15.986749], [2.440253, 2.574894, 15.986889], [2.450028, 5.316212, 15.689411], [10.614795, 5.339199, 15.986889], [7.909677, -0.130225, 15.986889], [9.247529, 3.942476, 17.813307], [3.80752, 3.971617, 17.813307], [6.512953, 1.237042, 17.813307], [1.090862, 1.238716, 17.85296], [9.259062, 1.237773, 17.815616], [10.583022, 5.312388, 0.008805], [7.882865, -0.098451, 0.008805], [7.896251, 2.582033, 0.003382], [2.472027, 2.601705, 0.008805], [2.450028, 5.316212, 0.000551], [1.090862, 1.238716, 1.923582], [9.258906, 1.247783, 1.938319], [9.230664, 3.935126, 1.924819], [3.824385, 3.978967, 1.924819], [6.505603, 1.253906, 1.924819], [2.462457, 2.6139, 3.732595], [2.450028, 5.316212, 4.08996], [5.179393, 2.618845, 3.779606], [7.87067, -0.10802, 3.732595], [7.865724, 2.608916, 3.779606], [8.725901, 2.318201, 13.66152], [2.728111, 3.436557, 13.661431], [10.326937, 4.477536, 13.661431], [7.048015, 0.157632, 13.661431], [1.090862, 1.238716, 13.955849], [2.450028, 5.316212, 11.796131], [4.631213, 3.701173, 11.833746], [6.783398, 2.060734, 11.833746], [8.986025, 0.415147, 11.833372], [8.423835, 4.21292, 11.833746], [7.094673, 0.164842, 9.898938], [1.090862, 1.238716, 9.887169], [8.682605, 2.324798, 9.907605], [2.735318, 3.389897, 9.898938], [10.319729, 4.524196, 9.898938], [8.980562, 0.446367, 7.992334], [3.016846, 1.504009, 7.992334], [2.450028, 5.316212, 8.001039], [4.635155, 3.699399, 7.968451], [6.785173, 2.064677, 7.968451], [2.776821, 3.482664, 6.106455], [10.278227, 4.431429, 6.106455], [7.001908, 0.206343, 6.106455], [1.090862, 1.238716, 5.804355], [8.710856, 2.306983, 6.128116], [2.427041, -0.110673, 15.986889], [7.877834, 5.295019, 15.986749], [5.168358, -0.12045, 15.689411], [5.177213, 2.619073, 15.986749], [5.189551, 5.307358, 15.986749], [3.808252, 1.225508, 17.815616], [6.528465, -1.466407, 17.815616], [3.795986, 6.676318, 17.815616], [6.527524, 3.957046, 17.845837], [6.542095, 6.677051, 17.813307], [5.15251, 2.58832, 0.003382], [5.158797, 5.332059, 0.003382], [2.453852, -0.142449, 0.008805], [7.902538, 5.325773, 0.003382], [5.168358, -0.12045, 0.000551], [6.527524, 3.957046, 1.905838], [6.549445, 6.660186, 1.924819], [3.818262, 1.225665, 1.938319], [6.518455, -1.466564, 1.938319], [3.796142, 6.666309, 1.938319], [7.875653, 5.295246, 3.779606], [5.168358, -0.12045, 4.08996], [10.592591, 5.300192, 3.732595], [5.189324, 5.305177, 3.779606], [2.466048, -0.132878, 3.732595], [3.288703, -0.398531, 13.661431], [8.166368, 6.155422, 13.66152], [4.88868, 1.75867, 13.66152], [4.329147, 5.595892, 13.66152], [6.527524, 3.957046, 13.960812], [5.168358, -0.12045, 11.796131], [7.351092, -1.739446, 11.833372], [4.069023, 7.498946, 11.833372], [6.27165, 5.853357, 11.833746], [2.985626, 1.498547, 11.833372], [4.372443, 5.589295, 9.907605], [6.527524, 3.957046, 9.909403], [3.242044, -0.405741, 9.898938], [8.159773, 6.112129, 9.907605], [4.895275, 1.801964, 9.907605], [6.269875, 5.849415, 7.968451], [8.419892, 4.214694, 7.968451], [5.168358, -0.12045, 8.001039], [7.319872, -1.744908, 7.992334], [4.074486, 7.467726, 7.992334], [8.177586, 6.140377, 6.128116], [4.877462, 1.773715, 6.128116], [4.344192, 5.60711, 6.128116], [6.527524, 3.957046, 5.807326], [3.33481, -0.447242, 6.106455]]}, "relaxed_by_dft_angstrom": {"symbols": ["Ir", "Ir", "Ir", "Ir", "Ir", "Ir", "Ir", "Ir", "Ir", "Ir", "Ir", "Ir", "Ir", "Ir", "Ir", "Ir", "Ir", "Ir", "Ir", "Ir", "Ir", "Ir", "Ir", "Ir", "Ir", "Ir", "Ir", "Ir", "Ir", "Ir", "Ir", "Ir", "Ir", "Ir", "Ir", "Ir", "Ir", "Ir", "Ir", "Ir", "Ir", "Ir", "Ir", "Ir", "Ir", "Ir", "Ir", "Ir", "Tl", "Ir", "Ir", "Ir", "Ir", "Ir", "Ir", "Ir", "Ir", "Ir", "Ir", "Ir", "Ir", "Ir", "Ir", "Ir", "Ir", "Ir", "Ir", "Ir", "Ir", "Ir", "Ir", "Ir", "Ir", "Ir", "Ir", "Ir", "Ir", "Ir", "Ir", "Ir", "Ir", "Ir", "Ir", "Ir", "Ir", "Ir", "Ir", "Ir", "Ir", "Ir", "Ir", "Ir", "Ir", "Ir", "Ir", "Ir", "Ir", "Ir", "Ir", "Ir"], "cell": [[8.154992, -2.718331, 0.0], [2.718331, 8.154992, 0.0], [0.0, 0.0, 19.742347]], "positions": [[7.866586, 2.605969, 15.987996], [2.440805, 2.574951, 15.986652], [2.450028, 5.316212, 15.689137], [10.614243, 5.339142, 15.986652], [7.90962, -0.129672, 15.986652], [9.248498, 3.942467, 17.812625], [3.80655, 3.971626, 17.812625], [6.512945, 1.236072, 17.812625], [1.090862, 1.238716, 17.853412], [9.259229, 1.238067, 17.81598], [10.582576, 5.311644, 0.006279], [7.882122, -0.098006, 0.006279], [7.893295, 2.582604, 0.005089], [2.472472, 2.602448, 0.006279], [2.450028, 5.316212, 0.002193], [1.090862, 1.238716, 1.918563], [9.258889, 1.248589, 1.936649], [9.234505, 3.939679, 1.929153], [3.820543, 3.974414, 1.929153], [6.510157, 1.250065, 1.929153], [2.464927, 2.614495, 3.733111], [2.450028, 5.316212, 4.093189], [5.1772, 2.61643, 3.783556], [7.870075, -0.10555, 3.733111], [7.86814, 2.606723, 3.783556], [8.725778, 2.321, 13.660711], [2.727633, 3.436654, 13.66076], [10.327415, 4.477439, 13.66076], [7.047916, 0.157155, 13.66076], [1.090862, 1.238716, 13.956911], [2.450028, 5.316212, 11.792863], [4.632906, 3.699285, 11.833748], [6.785285, 2.062428, 11.833748], [8.985349, 0.416697, 11.833341], [8.422142, 4.214808, 11.833748], [7.094299, 0.165184, 9.899035], [1.090862, 1.238716, 9.894933], [8.683229, 2.325164, 9.903975], [2.735662, 3.390271, 9.899035], [10.319386, 4.523822, 9.899035], [8.984309, 0.440116, 7.991206], [3.010593, 1.500261, 7.991206], [2.450028, 5.316212, 7.994075], [4.629884, 3.702947, 7.969528], [6.781623, 2.059407, 7.969528], [2.784645, 3.48595, 6.099462], [10.270403, 4.428142, 6.099462], [6.99862, 0.214167, 6.099462], [1.090862, 1.238716, 5.802586], [8.705044, 2.30304, 6.131513], [2.427097, -0.111227, 15.986652], [7.878601, 5.296108, 15.987996], [5.168358, -0.12045, 15.689137], [5.176447, 2.617984, 15.987996], [5.188462, 5.308123, 15.987996], [3.808544, 1.225342, 17.81598], [6.528172, -1.466241, 17.81598], [3.795819, 6.676026, 17.81598], [6.527524, 3.957046, 17.84589], [6.542103, 6.67802, 17.812625], [5.153082, 2.591276, 0.005089], [5.161753, 5.331489, 0.005089], [2.454595, -0.142893, 0.006279], [7.901966, 5.322817, 0.005089], [5.168358, -0.12045, 0.002193], [6.527524, 3.957046, 1.910087], [6.544891, 6.664027, 1.929153], [3.819066, 1.225682, 1.936649], [6.517651, -1.466581, 1.936649], [3.796159, 6.665504, 1.936649], [7.877848, 5.297662, 3.783556], [5.168358, -0.12045, 4.093189], [10.590121, 5.299598, 3.733111], [5.186908, 5.30737, 3.783556], [2.466641, -0.135349, 3.733111], [3.288801, -0.398055, 13.66076], [8.16357, 6.1553, 13.660711], [4.891478, 1.758793, 13.660711], [4.32927, 5.593092, 13.660711], [6.527524, 3.957046, 13.965078], [5.168358, -0.12045, 11.792863], [7.349543, -1.740121, 11.833341], [4.069699, 7.497396, 11.833341], [6.269763, 5.851664, 11.833748], [2.987174, 1.499222, 11.833341], [4.371819, 5.588928, 9.903975], [6.527524, 3.957046, 9.91168], [3.242418, -0.406083, 9.899035], [8.159406, 6.112751, 9.903975], [4.895642, 1.801341, 9.903975], [6.273425, 5.854686, 7.969528], [8.425164, 4.211146, 7.969528], [5.168358, -0.12045, 7.994075], [7.326124, -1.74116, 7.991206], [4.070739, 7.473977, 7.991206], [8.18153, 6.134566, 6.131513], [4.873518, 1.779526, 6.131513], [4.350004, 5.611052, 6.131513], [6.527524, 3.957046, 5.812001], [3.338097, -0.455066, 6.099462]]}}, {"cell": "Σ5(100) twist boundary with one Tl", "site": "in place of one Ir, 0.1 Å from site 1, with like sites only 2.50 Å apart, 10 neighbours at 2.56–2.87 Å and the next at 3.35", "energy_from_the_grain_eV": -0.828, "k_mesh": [4, 4, 2], "energy_eV": -1194367.8358457666, "stress_GPa": [[-0.4971, 0.0012, 0.1756], [0.0012, -0.1865, -0.406], [0.1756, -0.406, -1.789]], "total_site_moment_bohr_magnetons": 0.0, "start_made_by": "relaxation in the learned potential PET-OMat", "start_angstrom": {"symbols": ["Ir", "Ir", "Ir", "Ir", "Ir", "Ir", "Ir", "Ir", "Ir", "Ir", "Ir", "Ir", "Ir", "Ir", "Ir", "Ir", "Ir", "Ir", "Ir", "Ir", "Ir", "Ir", "Ir", "Ir", "Ir", "Ir", "Ir", "Ir", "Ir", "Ir", "Ir", "Ir", "Ir", "Ir", "Ir", "Ir", "Ir", "Ir", "Ir", "Ir", "Ir", "Ir", "Ir", "Ir", "Ir", "Ir", "Ir", "Tl", "Ir", "Ir", "Ir", "Ir", "Ir", "Ir", "Ir", "Ir", "Ir", "Ir", "Ir", "Ir", "Ir", "Ir", "Ir", "Ir", "Ir", "Ir", "Ir", "Ir", "Ir", "Ir", "Ir", "Ir", "Ir", "Ir", "Ir", "Ir", "Ir", "Ir", "Ir", "Ir", "Ir", "Ir", "Ir", "Ir", "Ir", "Ir", "Ir", "Ir", "Ir", "Ir", "Ir", "Ir", "Ir", "Ir", "Ir", "Ir", "Ir", "Ir", "Ir", "Ir"], "cell": [[8.154992, -2.718331, 0.0], [2.718331, 8.154992, 0.0], [0.0, 0.0, 19.742347]], "positions": [[7.872133, 2.590219, 15.990341], [2.448862, 2.562841, 15.983721], [2.455493, 5.310656, 15.690439], [10.62567, 5.325776, 15.993268], [7.916858, -0.145155, 15.988086], [9.259445, 3.925991, 17.814424], [3.816989, 3.956381, 17.811579], [6.521282, 1.221598, 17.817796], [1.103242, 1.222635, 17.854611], [9.267379, 1.223884, 17.81476], [10.593664, 5.288134, 0.004145], [7.893292, -0.116691, 0.006383], [7.905267, 2.557685, 0.009618], [2.485891, 2.589517, 0.001562], [2.466427, 5.297006, 0.004532], [1.126885, 1.196956, 1.872459], [9.29362, 1.235117, 1.928661], [9.260398, 3.926519, 1.945255], [3.824986, 3.950941, 1.945132], [6.517372, 1.220312, 1.939325], [2.452455, 2.553794, 3.792214], [2.469135, 5.30615, 4.071829], [5.196744, 2.594241, 3.777289], [7.964348, -0.176209, 3.656104], [7.887205, 2.570969, 3.77758], [8.717195, 2.33291, 13.658287], [2.714429, 3.44967, 13.661288], [10.313772, 4.493935, 13.662912], [7.039075, 0.174487, 13.668649], [1.085278, 1.245916, 13.959341], [2.433597, 5.344196, 11.7953], [4.60944, 3.709784, 11.829689], [6.77731, 2.081151, 11.837385], [8.974532, 0.430353, 11.834663], [8.407334, 4.235271, 11.840402], [7.074151, 0.185786, 9.878645], [1.069478, 1.262233, 9.901145], [8.665128, 2.330139, 9.901709], [2.731101, 3.417009, 9.904929], [10.31371, 4.527714, 9.917439], [9.005109, 0.457893, 8.016168], [2.957988, 1.51238, 7.957894], [2.448962, 5.354024, 8.012176], [4.606981, 3.718476, 7.966192], [6.766524, 2.137239, 7.996941], [2.680693, 3.474503, 6.129043], [10.332618, 4.527033, 6.131925], [7.035927, 0.212582, 6.009593], [1.161642, 1.183621, 5.824027], [8.773254, 2.420298, 6.119565], [2.436971, -0.125787, 15.989401], [7.89045, 5.278738, 15.98251], [5.17505, -0.126447, 15.692994], [5.186534, 2.606429, 15.991005], [5.201904, 5.291242, 15.982352], [3.820639, 1.208052, 17.813933], [6.537345, -1.482441, 17.817991], [3.809249, 6.6564, 17.812165], [6.536853, 3.938836, 17.852067], [6.552525, 6.655439, 17.810926], [5.157688, 2.575372, 0.007929], [5.176407, 5.317026, 0.008756], [2.470316, -0.165138, 0.000438], [7.916389, 5.297595, -0.000574], [5.17751, -0.143022, 0.00283], [6.542056, 3.931665, 1.912274], [6.544063, 6.64364, 1.936316], [3.819407, 1.210067, 1.939174], [6.525576, -1.502883, 1.927831], [3.805024, 6.651093, 1.943707], [7.884625, 5.274055, 3.781719], [5.132655, -0.158668, 3.974404], [10.624564, 5.329732, 3.775786], [5.195046, 5.283442, 3.784191], [2.434729, -0.138292, 3.768447], [3.282506, -0.380074, 13.659552], [8.153186, 6.17437, 13.664098], [4.880189, 1.777736, 13.660389], [4.318999, 5.607395, 13.6678], [6.526985, 3.966088, 13.956824], [5.158147, -0.09861, 11.799317], [7.339711, -1.721615, 11.83815], [4.068031, 7.520375, 11.835894], [6.257662, 5.859367, 11.834302], [2.973382, 1.515193, 11.835698], [4.360484, 5.620954, 9.912699], [6.511835, 3.990715, 9.908863], [3.227688, -0.386177, 9.908557], [8.166692, 6.143881, 9.903315], [4.877314, 1.819477, 9.893677], [6.247685, 5.868142, 7.974242], [8.421382, 4.247163, 7.977483], [5.118644, -0.104804, 8.032351], [7.344056, -1.752943, 8.000346], [4.068925, 7.519397, 7.958581], [8.094563, 6.108072, 6.131802], [4.798817, 1.827036, 6.120883], [4.323971, 5.603702, 6.119012], [6.505896, 3.931265, 5.805676], [3.301894, -0.398731, 6.120995]]}, "relaxed_by_dft_angstrom": {"symbols": ["Ir", "Ir", "Ir", "Ir", "Ir", "Ir", "Ir", "Ir", "Ir", "Ir", "Ir", "Ir", "Ir", "Ir", "Ir", "Ir", "Ir", "Ir", "Ir", "Ir", "Ir", "Ir", "Ir", "Ir", "Ir", "Ir", "Ir", "Ir", "Ir", "Ir", "Ir", "Ir", "Ir", "Ir", "Ir", "Ir", "Ir", "Ir", "Ir", "Ir", "Ir", "Ir", "Ir", "Ir", "Ir", "Ir", "Ir", "Tl", "Ir", "Ir", "Ir", "Ir", "Ir", "Ir", "Ir", "Ir", "Ir", "Ir", "Ir", "Ir", "Ir", "Ir", "Ir", "Ir", "Ir", "Ir", "Ir", "Ir", "Ir", "Ir", "Ir", "Ir", "Ir", "Ir", "Ir", "Ir", "Ir", "Ir", "Ir", "Ir", "Ir", "Ir", "Ir", "Ir", "Ir", "Ir", "Ir", "Ir", "Ir", "Ir", "Ir", "Ir", "Ir", "Ir", "Ir", "Ir", "Ir", "Ir", "Ir", "Ir"], "cell": [[8.154992, -2.718331, 0.0], [2.718331, 8.154992, 0.0], [0.0, 0.0, 19.742347]], "positions": [[7.874102, 2.584051, 15.988907], [2.451695, 2.561143, 15.982952], [2.457535, 5.303181, 15.69143], [10.628018, 5.321775, 15.994407], [7.916045, -0.15028, 15.98884], [9.25946, 3.920699, 17.814292], [3.817735, 3.953624, 17.811809], [6.521485, 1.217687, 17.81721], [1.106186, 1.220413, 17.854978], [9.268394, 1.219452, 17.815777], [10.592788, 5.285233, 0.00439], [7.893471, -0.122585, 0.007407], [7.907225, 2.551945, 0.009427], [2.488225, 2.585907, 0.006517], [2.467935, 5.292762, 0.004982], [1.129053, 1.194632, 1.882021], [9.294229, 1.229618, 1.92977], [9.262223, 3.924176, 1.943022], [3.826047, 3.950405, 1.944456], [6.514871, 1.216577, 1.937004], [2.457228, 2.54934, 3.795124], [2.468695, 5.297431, 4.073037], [5.20047, 2.593067, 3.777437], [7.95599, -0.17144, 3.650456], [7.887868, 2.565144, 3.77152], [8.715831, 2.337709, 13.655957], [2.714743, 3.450082, 13.658824], [10.310215, 4.494953, 13.6662], [7.040336, 0.179941, 13.669195], [1.086305, 1.252134, 13.957439], [2.433793, 5.345996, 11.793894], [4.611191, 3.713785, 11.828509], [6.775792, 2.087635, 11.83777], [8.972887, 0.432763, 11.834727], [8.407219, 4.23889, 11.838729], [7.074073, 0.188046, 9.885918], [1.068535, 1.265401, 9.898488], [8.665361, 2.332714, 9.90188], [2.730309, 3.420049, 9.898715], [10.312901, 4.527176, 9.918496], [9.000278, 0.460222, 8.011649], [2.956642, 1.513863, 7.957419], [2.447522, 5.361533, 8.011074], [4.607646, 3.718903, 7.958241], [6.763194, 2.136009, 7.991071], [2.681754, 3.479518, 6.126567], [10.333403, 4.535281, 6.129477], [7.046256, 0.22149, 6.014241], [1.161889, 1.191122, 5.825038], [8.772627, 2.431275, 6.113865], [2.436614, -0.13189, 15.988512], [7.892368, 5.275951, 15.981709], [5.177187, -0.131128, 15.692979], [5.189052, 2.601478, 15.993023], [5.198712, 5.287455, 15.984593], [3.82143, 1.203123, 17.812163], [6.538206, -1.486346, 17.81823], [3.809795, 6.656065, 17.814005], [6.538999, 3.933643, 17.85275], [6.553868, 6.651702, 17.810757], [5.155446, 2.571076, 0.006909], [5.177638, 5.315219, 0.010946], [2.47218, -0.169702, -0.000442], [7.914669, 5.293082, -0.000418], [5.178292, -0.147248, 0.00366], [6.543041, 3.927795, 1.909487], [6.550318, 6.642405, 1.942195], [3.823273, 1.199954, 1.941257], [6.524985, -1.504066, 1.929786], [3.806187, 6.648056, 1.945064], [7.884962, 5.266844, 3.782923], [5.130313, -0.160591, 4.006005], [10.621642, 5.325444, 3.775569], [5.194808, 5.278684, 3.785602], [2.429328, -0.14048, 3.772666], [3.281594, -0.373081, 13.659188], [8.150461, 6.177737, 13.664198], [4.877439, 1.786072, 13.658426], [4.320303, 5.611473, 13.668208], [6.527575, 3.973041, 13.961144], [5.158811, -0.093589, 11.799204], [7.338355, -1.719449, 11.838168], [4.064554, 7.525428, 11.839713], [6.256072, 5.864216, 11.833777], [2.974662, 1.519394, 11.830114], [4.362285, 5.625557, 9.913017], [6.512103, 3.994662, 9.90443], [3.225803, -0.38119, 9.905932], [8.163744, 6.146793, 9.903867], [4.87814, 1.822637, 9.889636], [6.248939, 5.868531, 7.973719], [8.422051, 4.248163, 7.977085], [5.123356, -0.106072, 8.028626], [7.344485, -1.74935, 7.996753], [4.066186, 7.526855, 7.958242], [8.08864, 6.108599, 6.128135], [4.787164, 1.829735, 6.113288], [4.321066, 5.612252, 6.118049], [6.503055, 3.935551, 5.811584], [3.304661, -0.399552, 6.12051]]}}], "run_times": ["r²SCAN equation of state in the DFT code (1 atoms): 7 s on 16 vCPUs (AMD EPYC).", "vibrations with the learned potential PET-OMat (108 atoms): 88 s on 16 vCPUs (AMD EPYC).", "search for sites, and vibrations, with the learned potential PET-OMat, 4 runs (88 to 108 atoms): 73 to 248 s each on 16 vCPUs (AMD EPYC).", "r²SCAN relaxation, 13 runs (88 to 108 atoms): 32 to 382 s each on 16 vCPUs (AMD EPYC, Intel Xeon).", "search for the boundary's structure with the learned potential PET-OMat, 3 runs (88 to 100 atoms): 63 to 69 s each on 16 vCPUs (AMD EPYC)."]}